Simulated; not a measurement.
{"material": "Be on AlP(110)", "family": "semiconductors under one contact", "design": {"semiconductor": "AlP", "face": "(110)", "contact": "Be"}, "name": "Be on AlP(110)", "semiconductor": "AlP", "semiconductor_face": "(110)", "contact": "Be", "contact_structure": "hcp", "contact_space_group": "P6_3/mmc", "spin": "none, so any magnetic order is left out", "terminating_element": null, "segregated_element": null, "method": "Periodic cells of alternating semiconductor and contact, each with two interfaces and its own orientation of the contact, which takes the strain. The learned potential PET-MAD chose each cell's endings and arrangement. Our DFT code then relaxed all but the semiconductor's middle in r²SCAN (PAW, 480 eV). A barrier joins r²SCAN's Fermi level to the bulk's HSE06 band edges through the electrostatic potential in that middle, with spin–orbit coupling in the valence edge. It and the interface energy are means of the cell's two interfaces. The interface energy is against the bulk semiconductor and the strained contact, whose strain energy is the learned potential's, at the chemical potentials given, which are in the middle of any range that is left free, and against the pure element for any added atoms. That with no reservoir has each cell at the potentials that favour it least, of those that the two crystals allow. A relaxation has settled once its forces are under 0.12 eV/Å and the next step promises under 0.03 eV, or once they are under 0.35 eV/Å and two steps have gained under 0.03 eV.", "check_against_measurements": {"summary": "The calculated electron barriers were compared with 84 published values, for cleanly laid metals and a few silicides on 16 semiconductors, and their difference between two semiconductors under one contact was 0.42 eV off (root mean square), or 0.38 eV without two partly finished cases. Diamond, SiC, GaN and ZnO were then set aside, as their barriers had been 0.6 to 1.2 eV off in separate checks of changing the contact, and on the other eleven it was 0.30 eV off, against 0.58 eV for predicting none, with barriers that were 0.16 eV too low on average, and nearly 0.4 eV on ZnS, ZnTe and CdTe. The difference between two contacts on one III–V crystal was worse than predicting none, and so was that between two nitrides or other such compounds on Si or Ge. On Ge, counting a later comparison, six of the seven contacts that were calculated under 0.35 eV measure 0.49 to 0.60. The ordered alloys, InAs, GaSb, AlSb, AlP, BP, BAs, BeTe, CdSe, the polar faces of CdS, compound contacts on any of these but Si and Ge, hole barriers, interface energies and the effect of changing the face are unchecked.", "properties": {"electron barrier": {"bar": "missed, with an error in a change of 0.42 eV, against a bar of 0.40 and 1.50 for predicting no change, once two partly finished cases are counted", "least_change_taken_as_resolved": "0.45 eV"}}, "failed": {"a barrier's change between two contacts on one III–V crystal": "an error in a change of 0.22 eV, against a bar of 0.40 and 0.17 for predicting no change", "a barrier's change between two nitrides or other such compounds on Si or Ge": "an error in a change of 0.36 eV, against a bar of 0.40 and 0.26 for predicting no change"}}, "notes": ["every interface is clean and at 0 K; the search lets the outer 3 to 4 Å of each crystal mix, which for a reactive metal can take up most or all of the contact, as that may be only 11 Å thick", "the search is short and can miss the lowest arrangement, and the barriers have no image lowering or band bending", "the k-mesh is shifted to leave out the zone's centre, so states at a band's very edge aren't sampled; a negative barrier means that the Fermi level lies in the band, and its size is rough", "VASP supplied the band edges' small steps from the k-mesh to the true extrema, and the spin–orbit shift"], "electron_barrier_eV": 0.55, "hole_barrier_eV": 1.7, "hse06_band_gap_eV": 2.26, "interface_energy_J_per_m2": 1.85, "interface_energy_with_no_reservoir_J_per_m2": 1.86, "values_are": "means over the cells", "cells_without_a_result": 0, "barrier_standard_error_eV": 0.11, "barrier_standard_error_is": "from these cells' scatter", "chemical_potentials_against_the_elements_eV": {"Al": -0.75, "P": -0.75, "Be": 0.0}, "cells": [{"contact_face": "(0001)", "contact_strains_percent": [0.7, -1.3], "area_angstrom2": 105.9, "formula": "Al75Be214P75", "electron_barrier_eV": 0.39, "hole_barrier_eV": 1.86, "interface_energy_J_per_m2": 1.85, "k_mesh": [4, 2, 1], "largest_force_eV_per_angstrom": 0.083, "relaxation_settled": true, "thickest_mixed_layer_angstrom": 0.0, "contact_atoms": 214, "contact_atoms_over_3.6_angstrom_from_the_semiconductors": 168, "structure_from_the_learned_potential": {"lattice_angstrom": [[3.869, 5.472, 0.0], [-11.608, 10.944, 0.0], [-1.639, 2.48, 45.357]], "species": ["Be", "Be", "Be", "Be", "Be", "Be", "Be", "Be", "Be", "Be", "Be", "Be", "Be", "Be", "Be", "Be", "Be", "Be", "Be", "Be", "Be", "Be", "Be", "Be", "Be", "Be", "Be", "Be", "Be", "Be", "Be", "Be", "Be", "Be", "Be", "Be", "Be", "Be", "Be", "Be", "Be", "Be", "Be", "Be", "Be", "Be", "Be", "P", "Al", "P", "P", "P", "Al", "P", "Al", "Al", "Al", "Al", "Al", "Al", "P", "P", "Al", "P", "Al", "P", "P", "P", "P", "P", "P", "P", "Al", "Al", "Al", "Al", "Al", "Al", "Al", "Al", "Al", "Al", "P", "P", "P", "P", "P", "Al", "P", "Al", "P", "Al", "P", "Al", "P", "Al", "P", "Al", "P", "Al", "P", "Al", "P", "Al", "P", "Al", "P", "Al", "P", "Al", "P", "Al", "P", "Al", "P", "Al", "P", "Al", "P", "Al", "P", "Al", "P", "Al", "P", "Al", "P", "Al", "P", "Al", "P", "Al", "P", "Al", "P", "Al", "P", "Al", "P", "Al", "P", "Al", "P", "Al", "P", "Al", "P", "Al", "P", "Al", "P", "Al", "P", "Al", "P", "Al", "P", "P", "P", "P", "P", "P", "Al", "Al", "Al", "Al", "Al", "Al", "Al", "Al", "Al", "Al", "P", "P", "P", "P", "P", "P", "P", "Al", "Al", "P", "P", "P", "Al", "Al", "Al", "Al", "Al", "Al", "P", "Al", "P", "P", "P", "Al", "P", "Be", "Be", "Be", "Be", "Be", "Be", "Be", "Be", "Be", "Be", "Be", "Be", "Be", "Be", "Be", "Be", "Be", "Be", "Be", "Be", "Be", "Be", "Be", "Be", "Be", "Be", "Be", "Be", "Be", "Be", "Be", "Be", "Be", "Be", "Be", "Be", "Be", "Be", "Be", "Be", "Be", "Be", "Be", "Be", "Be", "Be", "Be", "Be", "Be", "Be", "Be", "Be", "Be", "Be", "Be", "Be", "Be", "Be", "Be", "Be", "Be", "Be", "Be", "Be", "Be", "Be", "Be", "Be", "Be", "Be", "Be", "Be", "Be", "Be", "Be", "Be", "Be", "Be", "Be", "Be", "Be", "Be", "Be", "Be", "Be", "Be", "Be", "Be", "Be", "Be", "Be", "Be", "Be", "Be", "Be", "Be", "Be", "Be", "Be", "Be", "Be", "Be", "Be", "Be", "Be", "Be", "Be", "Be", "Be", "Be", "Be", "Be", "Be", "Be", "Be", "Be", "Be", "Be", "Be", "Be", "Be", "Be", "Be", "Be", "Be", "Be", "Be", "Be", "Be", "Be", "Be", "Be", "Be", "Be", "Be", "Be", "Be", "Be", "Be", "Be", "Be", "Be", "Be", "Be", "Be", "Be", "Be", "Be", "Be", "Be", "Be", "Be", "Be", "Be", "Be", "Be", "Be", "Be", "Be", "Be", "Be", "Be", "Be", "Be", "Be", "Be", "Be"], "cartesian_positions_angstrom": [[-7.182, 9.761, -17.384], [-4.9, 9.532, -17.384], [-7.819, 15.671, -17.355], [-2.996, 5.401, -17.366], [-0.432, 9.055, -17.36], [-0.754, 5.166, -17.337], [-1.726, 7.245, -17.336], [-5.873, 11.586, -17.334], [-5.256, 5.65, -17.342], [-2.68, 9.29, -17.338], [-3.612, 11.356, -17.34], [0.532, 7.008, -17.306], [-3.96, 7.484, -17.324], [-8.152, 11.822, -17.307], [-6.198, 7.72, -17.308], [1.529, 4.953, -17.292], [-2.041, 3.327, -17.293], [-9.435, 9.998, -17.297], [-10.409, 12.014, -17.27], [-6.85, 13.64, -17.28], [-1.056, 1.28, -17.26], [-9.126, 13.852, -17.261], [-4.579, 13.41, -17.272], [0.21, 3.07, -17.226], [-4.189, 4.844, -15.673], [-7.042, 11.034, -15.641], [-4.805, 10.814, -15.64], [-6.09, 9.057, -15.577], [0.288, 4.433, -15.549], [2.633, 4.251, -15.552], [-0.692, 6.479, -15.551], [-6.766, 14.952, -15.548], [-1.98, 4.636, -15.548], [-2.572, 10.562, -15.557], [0.608, 8.348, -15.53], [-2.947, 6.69, -15.533], [-3.883, 8.837, -15.539], [-8.296, 9.268, -15.507], [1.471, 6.25, -15.481], [-8.068, 13.152, -15.476], [-5.108, 6.942, -15.472], [-9.243, 11.232, -15.455], [-5.775, 12.92, -15.426], [-7.325, 7.187, -15.434], [1.318, 2.452, -15.406], [-1.63, 8.567, -15.391], [-1.043, 2.667, -15.357], [-1.817, 7.031, -13.624], [-7.686, 16.214, -13.627], [-9.743, 12.32, -13.575], [2.221, 6.947, -13.558], [-5.879, 12.081, -13.45], [-3.896, 5.61, -13.536], [-6.0, 6.848, -13.479], [0.185, 5.596, -13.485], [-7.866, 10.785, -13.434], [-3.918, 10.731, -13.428], [-1.859, 2.857, -11.645], [-5.865, 13.561, -11.584], [-9.652, 13.699, -11.621], [-3.804, 4.198, -11.653], [0.08, 4.188, -11.623], [-1.856, 8.297, -11.594], [-7.715, 14.998, -11.607], [-5.878, 8.205, -11.551], [-7.842, 9.483, -11.52], [-3.883, 9.46, -11.509], [1.98, 6.909, -9.731], [-9.685, 12.318, -9.7], [-1.88, 6.868, -9.707], [-5.831, 12.24, -9.639], [-5.82, 6.804, -9.659], [-7.736, 16.415, -9.695], [-3.832, 5.514, -9.666], [0.062, 5.527, -9.659], [-7.784, 10.915, -9.624], [-3.883, 10.908, -9.614], [-5.825, 13.659, -7.726], [-9.669, 13.687, -7.746], [-1.904, 2.764, -7.75], [-1.909, 8.219, -7.737], [-5.814, 8.191, -7.718], [-7.74, 15.056, -7.755], [-3.845, 4.122, -7.756], [0.026, 4.135, -7.751], [-7.757, 9.545, -7.715], [-3.869, 9.543, -7.708], [-7.748, 10.939, -5.793], [-5.812, 12.299, -5.799], [-3.858, 5.476, -5.799], [-1.921, 6.843, -5.815], [-3.874, 10.94, -5.79], [-5.803, 6.825, -5.799], [-11.606, 10.945, -5.804], [-9.674, 12.316, -5.818], [0.016, 5.482, -5.795], [1.947, 6.855, -5.824], [-5.804, 13.68, -3.869], [-7.738, 9.576, -3.869], [-1.935, 8.208, -3.869], [-3.869, 4.104, -3.869], [-5.804, 8.208, -3.869], [-3.869, 9.576, -3.869], [-9.673, 13.68, -3.869], [-7.738, 15.048, -3.869], [-1.935, 2.736, -3.869], [0.0, 4.104, -3.869], [-7.738, 10.944, -1.935], [-5.804, 12.312, -1.935], [-3.869, 5.472, -1.935], [-1.935, 6.84, -1.935], [-3.869, 10.944, -1.935], [-5.804, 6.84, -1.935], [-11.608, 10.944, -1.935], [-9.673, 12.312, -1.935], [0.0, 5.472, -1.935], [1.935, 6.84, -1.935], [-5.804, 13.68, 0.0], [-7.738, 9.576, 0.0], [-1.935, 8.208, 0.0], [-3.869, 4.104, 0.0], [-5.804, 8.208, 0.0], [-3.869, 9.576, 0.0], [-9.673, 13.68, 0.0], [-7.738, 15.048, 0.0], [-1.935, 2.736, 0.0], [0.0, 4.104, 0.0], [-7.738, 10.944, 1.935], [-5.804, 12.312, 1.935], [-3.869, 5.472, 1.935], [-1.935, 6.84, 1.935], [-3.869, 10.944, 1.935], [-5.804, 6.84, 1.935], [-11.608, 10.944, 1.935], [-9.673, 12.312, 1.935], [0.0, 5.472, 1.935], [1.935, 6.84, 1.935], [-5.804, 13.68, 3.869], [-7.738, 9.576, 3.869], [-1.935, 8.208, 3.869], [-3.869, 4.104, 3.869], [-5.804, 8.208, 3.869], [-3.869, 9.576, 3.869], [-9.673, 13.68, 3.869], [-7.738, 15.048, 3.869], [-1.935, 2.736, 3.869], [0.0, 4.104, 3.869], [-7.742, 10.942, 5.806], [-5.81, 12.312, 5.816], [-3.88, 5.465, 5.792], [-1.94, 6.821, 5.797], [-3.885, 10.936, 5.796], [-5.818, 6.824, 5.798], [-11.598, 10.95, 5.798], [-9.668, 12.322, 5.822], [0.006, 5.471, 5.802], [1.942, 6.839, 5.813], [-3.88, 4.064, 7.707], [-3.899, 9.538, 7.715], [-7.724, 15.07, 7.75], [0.013, 4.113, 7.755], [-7.75, 9.577, 7.754], [-1.956, 8.182, 7.719], [-1.921, 2.738, 7.738], [-9.654, 13.697, 7.752], [-5.811, 13.679, 7.746], [-5.836, 8.179, 7.729], [-3.9, 5.426, 9.616], [-3.932, 10.904, 9.626], [0.019, 5.501, 9.667], [-7.694, 16.457, 9.661], [-7.752, 10.932, 9.696], [-1.967, 6.793, 9.658], [-5.848, 6.757, 9.64], [1.971, 6.855, 9.705], [-5.832, 12.308, 9.698], [-9.645, 12.368, 9.731], [-3.904, 3.976, 11.508], [-3.994, 9.467, 11.517], [-2.028, 8.191, 11.55], [-1.88, 2.808, 11.592], [-7.732, 9.515, 11.606], [-7.681, 15.115, 11.621], [0.041, 4.181, 11.651], [-5.802, 13.688, 11.618], [-9.621, 13.783, 11.647], [-5.886, 8.072, 11.589], [-3.94, 5.245, 13.428], [-4.028, 10.766, 13.432], [-11.45, 11.047, 13.489], [-2.155, 6.838, 13.48], [-0.052, 5.59, 13.538], [-5.909, 6.589, 13.458], [-9.413, 12.401, 13.56], [-5.892, 12.315, 13.574], [-7.706, 10.732, 13.625], [2.025, 7.012, 13.623], [-8.806, 13.598, 15.356], [-1.655, 3.082, 15.39], [-6.451, 13.388, 15.406], [-3.483, 7.171, 15.433], [-5.802, 7.437, 15.425], [-5.403, 11.215, 15.45], [-1.262, 6.923, 15.473], [-4.235, 13.141, 15.466], [-10.165, 11.706, 15.482], [-4.455, 9.254, 15.503], [-0.039, 8.822, 15.534], [0.897, 6.672, 15.534], [0.583, 2.863, 15.53], [1.864, 4.622, 15.549], [-2.597, 5.073, 15.556], [-0.718, 0.989, 15.552], [-6.794, 9.467, 15.546], [-9.001, 9.716, 15.552], [-7.478, 15.364, 15.555], [-2.246, 9.04, 15.568], [-3.199, 11.018, 15.634], [-4.829, 5.324, 15.638], [-0.345, 4.829, 15.677], [-7.557, 13.998, 17.228], [-4.606, 7.921, 17.266], [-5.286, 13.838, 17.26], [-8.822, 12.207, 17.261], [-6.879, 8.15, 17.274], [-5.593, 9.983, 17.292], [-6.57, 11.998, 17.269], [-10.107, 10.411, 17.293], [1.801, 3.31, 17.294], [-2.356, 7.703, 17.305], [-4.311, 11.807, 17.301], [-0.117, 7.465, 17.322], [0.504, 1.52, 17.308], [-3.638, 5.867, 17.337], [-1.412, 5.632, 17.341], [-2.707, 3.799, 17.337], [-5.899, 6.096, 17.33], [2.116, 7.228, 17.34], [3.087, 5.15, 17.338], [-0.459, 3.565, 17.363], [0.846, 5.384, 17.369], [-1.057, 9.514, 17.38], [-3.339, 9.744, 17.377], [-7.847, 10.185, 17.354], [-5.5, 11.271, 19.085], [-4.212, 13.103, 19.08], [-6.47, 13.31, 19.082], [-6.787, 9.444, 19.121], [-9.05, 9.663, 19.11], [-7.44, 15.348, 19.118], [1.906, 4.629, 19.119], [-7.759, 11.49, 19.059], [-10.023, 11.705, 19.089], [-0.677, 0.983, 19.105], [0.939, 6.689, 19.123], [-8.731, 13.528, 19.082], [0.618, 2.813, 19.112], [-1.642, 3.045, 19.12], [-0.02, 8.75, 19.138], [-2.278, 8.988, 19.124], [-0.352, 4.868, 19.155], [-2.603, 5.103, 19.128], [-4.852, 5.342, 19.128], [-3.241, 11.049, 19.117], [-1.316, 6.928, 19.109], [-3.567, 7.17, 19.095], [-5.821, 7.399, 19.099], [-4.538, 9.219, 19.122], [-6.567, 12.007, 20.874], [-5.277, 13.833, 20.878], [-7.535, 14.054, 20.876], [-7.856, 10.187, 20.896], [-10.115, 10.409, 20.89], [3.106, 5.161, 20.901], [0.852, 5.389, 20.912], [-8.824, 12.229, 20.875], [0.527, 1.51, 20.886], [-1.729, 1.742, 20.901], [-0.116, 7.445, 20.898], [1.818, 3.335, 20.891], [-0.439, 3.565, 20.912], [-2.693, 3.799, 20.908], [-1.082, 9.504, 20.911], [-3.336, 9.735, 20.907], [-1.405, 5.623, 20.909], [-3.66, 5.856, 20.902], [-5.917, 6.086, 20.896], [-4.307, 11.786, 20.882], [-2.371, 7.679, 20.896], [-4.626, 7.91, 20.884], [-6.886, 8.137, 20.883], [-5.596, 9.964, 20.889], [-5.504, 11.26, 22.665], [-4.214, 13.084, 22.666], [-6.471, 13.312, 22.664], [-6.793, 9.436, 22.677], [-9.05, 9.664, 22.676], [-7.437, 15.361, 22.678], [1.912, 4.642, 22.688], [-7.76, 11.488, 22.664], [-10.018, 11.713, 22.671], [-0.667, 0.995, 22.677], [0.944, 6.692, 22.685], [-8.727, 13.537, 22.67], [0.622, 2.818, 22.685], [-1.635, 3.045, 22.692], [-0.023, 8.744, 22.692], [-2.279, 8.975, 22.686], [-0.346, 4.868, 22.697], [-2.602, 5.096, 22.69], [-4.859, 5.326, 22.684], [-3.247, 11.03, 22.676], [-1.312, 6.92, 22.684], [-3.569, 7.15, 22.677], [-5.826, 7.382, 22.667], [-4.537, 9.206, 22.677], [-6.563, 12.011, 24.441], [-5.273, 13.835, 24.451], [-7.53, 14.062, 24.452], [-7.853, 10.186, 24.458], [-10.108, 10.414, 24.466], [3.109, 5.167, 24.468], [0.849, 5.389, 24.478], [-8.819, 12.239, 24.441], [0.53, 1.521, 24.462], [-1.73, 1.743, 24.46], [-0.119, 7.438, 24.469], [1.818, 3.343, 24.468], [-0.441, 3.564, 24.481], [-2.697, 3.787, 24.482], [-1.084, 9.486, 24.476], [-3.34, 9.72, 24.46], [-1.408, 5.612, 24.482], [-3.661, 5.839, 24.47], [-5.919, 6.072, 24.451], [-4.305, 11.779, 24.451], [-2.374, 7.665, 24.459], [-4.628, 7.895, 24.448], [-6.886, 8.131, 24.45], [-5.597, 9.953, 24.459], [-5.502, 11.253, 26.218], [-4.216, 13.078, 26.229], [-6.465, 13.317, 26.226], [-6.798, 9.43, 26.248], [-9.048, 9.672, 26.26], [-7.433, 15.371, 26.254], [1.915, 4.659, 26.276], [-7.759, 11.49, 26.229], [-10.02, 11.72, 26.23], [-0.661, 1.0, 26.235], [0.945, 6.69, 26.248], [-8.722, 13.55, 26.234], [0.627, 2.826, 26.269], [-1.633, 3.045, 26.298], [-0.027, 8.732, 26.271], [-2.289, 8.956, 26.256], [-0.343, 4.865, 26.276], [-2.604, 5.083, 26.277], [-4.864, 5.313, 26.25], [-3.254, 11.019, 26.24], [-1.314, 6.904, 26.243], [-3.575, 7.13, 26.242], [-5.833, 7.371, 26.206], [-4.543, 9.191, 26.237]]}, "structure_relaxed_in_r2scan": {"lattice_angstrom": [[3.869, 5.472, 0.0], [-11.608, 10.944, 0.0], [-1.632, 2.453, 45.388]], "species": ["Be", "Be", "Be", "Be", "Be", "Be", "Be", "Be", "Be", "Be", "Be", "Be", "Be", "Be", "Be", "Be", "Be", "Be", "Be", "Be", "Be", "Be", "Be", "Be", "Be", "Be", "Be", "Be", "Be", "Be", "Be", "Be", "Be", "Be", "Be", "Be", "Be", "Be", "Be", "Be", "Be", "Be", "Be", "Be", "Be", "Be", "Be", "P", "Al", "P", "P", "P", "Al", "P", "Al", "Al", "Al", "Al", "Al", "Al", "P", "P", "Al", "P", "Al", "P", "P", "P", "P", "P", "P", "P", "Al", "Al", "Al", "Al", "Al", "Al", "Al", "Al", "Al", "Al", "P", "P", "P", "P", "P", "Al", "P", "Al", "P", "Al", "P", "Al", "P", "Al", "P", "Al", "P", "Al", "P", "Al", "P", "Al", "P", "Al", "P", "Al", "P", "Al", "P", "Al", "P", "Al", "P", "Al", "P", "Al", "P", "Al", "P", "Al", "P", "Al", "P", "Al", "P", "Al", "P", "Al", "P", "Al", "P", "Al", "P", "Al", "P", "Al", "P", "Al", "P", "Al", "P", "Al", "P", "Al", "P", "Al", "P", "Al", "P", "Al", "P", "Al", "P", "Al", "P", "P", "P", "P", "P", "P", "Al", "Al", "Al", "Al", "Al", "Al", "Al", "Al", "Al", "Al", "P", "P", "P", "P", "P", "P", "P", "Al", "Al", "P", "P", "P", "Al", "Al", "Al", "Al", "Al", "Al", "P", "Al", "P", "P", "P", "Al", "P", "Be", "Be", "Be", "Be", "Be", "Be", "Be", "Be", "Be", "Be", "Be", "Be", "Be", "Be", "Be", "Be", "Be", "Be", "Be", "Be", "Be", "Be", "Be", "Be", "Be", "Be", "Be", "Be", "Be", "Be", "Be", "Be", "Be", "Be", "Be", "Be", "Be", "Be", "Be", "Be", "Be", "Be", "Be", "Be", "Be", "Be", "Be", "Be", "Be", "Be", "Be", "Be", "Be", "Be", "Be", "Be", "Be", "Be", "Be", "Be", "Be", "Be", "Be", "Be", "Be", "Be", "Be", "Be", "Be", "Be", "Be", "Be", "Be", "Be", "Be", "Be", "Be", "Be", "Be", "Be", "Be", "Be", "Be", "Be", "Be", "Be", "Be", "Be", "Be", "Be", "Be", "Be", "Be", "Be", "Be", "Be", "Be", "Be", "Be", "Be", "Be", "Be", "Be", "Be", "Be", "Be", "Be", "Be", "Be", "Be", "Be", "Be", "Be", "Be", "Be", "Be", "Be", "Be", "Be", "Be", "Be", "Be", "Be", "Be", "Be", "Be", "Be", "Be", "Be", "Be", "Be", "Be", "Be", "Be", "Be", "Be", "Be", "Be", "Be", "Be", "Be", "Be", "Be", "Be", "Be", "Be", "Be", "Be", "Be", "Be", "Be", "Be", "Be", "Be", "Be", "Be", "Be", "Be", "Be", "Be", "Be", "Be", "Be", "Be", "Be", "Be", "Be"], "cartesian_positions_angstrom": [[-7.184, 9.802, -17.381], [-4.912, 9.574, -17.382], [-7.825, 15.701, -17.336], [-3.0, 5.426, -17.368], [-0.444, 9.089, -17.356], [-0.751, 5.18, -17.345], [-1.737, 7.272, -17.317], [-5.871, 11.634, -17.332], [-5.26, 5.691, -17.343], [-2.691, 9.328, -17.346], [-3.621, 11.393, -17.34], [0.527, 7.041, -17.305], [-3.959, 7.52, -17.321], [-8.152, 11.864, -17.299], [-6.201, 7.748, -17.287], [1.53, 4.984, -17.299], [-2.037, 3.338, -17.285], [-9.453, 10.039, -17.309], [-10.414, 12.044, -17.256], [-6.859, 13.682, -17.271], [-1.062, 1.298, -17.245], [-9.13, 13.877, -17.246], [-4.578, 13.454, -17.27], [0.211, 3.084, -17.23], [-4.202, 4.876, -15.672], [-7.041, 11.085, -15.63], [-4.823, 10.866, -15.622], [-6.101, 9.086, -15.6], [0.276, 4.443, -15.556], [2.598, 4.264, -15.553], [-0.706, 6.495, -15.565], [-6.762, 14.975, -15.549], [-1.986, 4.648, -15.567], [-2.573, 10.595, -15.579], [0.577, 8.387, -15.537], [-2.962, 6.721, -15.544], [-3.903, 8.888, -15.527], [-8.31, 9.306, -15.508], [1.455, 6.285, -15.51], [-8.048, 13.194, -15.473], [-5.121, 6.978, -15.448], [-9.256, 11.284, -15.5], [-5.784, 12.982, -15.429], [-7.333, 7.233, -15.428], [1.333, 2.48, -15.4], [-1.653, 8.596, -15.413], [-1.065, 2.685, -15.356], [-1.815, 6.986, -13.58], [-7.669, 16.207, -13.634], [-9.747, 12.301, -13.543], [2.221, 6.905, -13.537], [-5.89, 11.977, -13.494], [-3.874, 5.602, -13.54], [-5.989, 6.767, -13.406], [0.183, 5.573, -13.521], [-7.92, 10.732, -13.478], [-3.888, 10.671, -13.45], [-1.852, 2.833, -11.654], [-5.864, 13.516, -11.638], [-9.654, 13.697, -11.626], [-3.795, 4.182, -11.639], [0.078, 4.182, -11.618], [-1.844, 8.285, -11.601], [-7.704, 14.977, -11.611], [-5.881, 8.184, -11.543], [-7.851, 9.453, -11.534], [-3.888, 9.429, -11.5], [1.988, 6.891, -9.729], [-9.683, 12.31, -9.701], [-1.878, 6.866, -9.7], [-5.837, 12.222, -9.664], [-5.822, 6.79, -9.646], [-7.728, 16.398, -9.714], [-3.827, 5.508, -9.682], [0.062, 5.518, -9.677], [-7.794, 10.895, -9.66], [-3.885, 10.896, -9.642], [-5.827, 13.643, -7.754], [-9.67, 13.676, -7.756], [-1.902, 2.751, -7.764], [-1.906, 8.216, -7.747], [-5.815, 8.182, -7.726], [-7.738, 15.046, -7.76], [-3.84, 4.119, -7.756], [0.028, 4.129, -7.752], [-7.76, 9.537, -7.728], [-3.871, 9.54, -7.714], [-7.749, 10.93, -5.808], [-5.814, 12.298, -5.803], [-3.856, 5.471, -5.808], [-1.92, 6.844, -5.81], [-3.875, 10.935, -5.801], [-5.804, 6.824, -5.792], [-11.605, 10.936, -5.815], [-9.674, 12.312, -5.812], [0.016, 5.477, -5.805], [1.949, 6.852, -5.819], [-5.804, 13.68, -3.869], [-7.738, 9.576, -3.869], [-1.935, 8.208, -3.869], [-3.869, 4.104, -3.869], [-5.804, 8.208, -3.869], [-3.869, 9.576, -3.869], [-9.673, 13.68, -3.869], [-7.738, 15.048, -3.869], [-1.935, 2.736, -3.869], [0.0, 4.104, -3.869], [-7.738, 10.944, -1.935], [-5.804, 12.312, -1.935], [-3.869, 5.472, -1.935], [-1.935, 6.84, -1.935], [-3.869, 10.944, -1.935], [-5.804, 6.84, -1.935], [-11.608, 10.944, -1.935], [-9.673, 12.312, -1.935], [0.0, 5.472, -1.935], [1.935, 6.84, -1.935], [-5.804, 13.68, 0.0], [-7.738, 9.576, 0.0], [-1.935, 8.208, 0.0], [-3.869, 4.104, 0.0], [-5.804, 8.208, 0.0], [-3.869, 9.576, 0.0], [-9.673, 13.68, 0.0], [-7.738, 15.048, 0.0], [-1.935, 2.736, 0.0], [0.0, 4.104, 0.0], [-7.738, 10.944, 1.935], [-5.804, 12.312, 1.935], [-3.869, 5.472, 1.935], [-1.935, 6.84, 1.935], [-3.869, 10.944, 1.935], [-5.804, 6.84, 1.935], [-11.608, 10.944, 1.935], [-9.673, 12.312, 1.935], [0.0, 5.472, 1.935], [1.935, 6.84, 1.935], [-5.804, 13.68, 3.869], [-7.738, 9.576, 3.869], [-1.935, 8.208, 3.869], [-3.869, 4.104, 3.869], [-5.804, 8.208, 3.869], [-3.869, 9.576, 3.869], [-9.673, 13.68, 3.869], [-7.738, 15.048, 3.869], [-1.935, 2.736, 3.869], [0.0, 4.104, 3.869], [-7.74, 10.936, 5.813], [-5.808, 12.311, 5.81], [-3.878, 5.463, 5.8], [-1.937, 6.823, 5.79], [-3.884, 10.93, 5.805], [-5.817, 6.825, 5.799], [-11.596, 10.948, 5.804], [-9.663, 12.323, 5.818], [0.01, 5.47, 5.808], [1.946, 6.842, 5.809], [-3.874, 4.065, 7.71], [-3.897, 9.533, 7.72], [-7.719, 15.069, 7.749], [0.023, 4.115, 7.754], [-7.744, 9.571, 7.754], [-1.95, 8.18, 7.723], [-1.912, 2.74, 7.746], [-9.648, 13.691, 7.763], [-5.808, 13.674, 7.752], [-5.833, 8.169, 7.747], [-3.89, 5.422, 9.635], [-3.935, 10.893, 9.649], [0.034, 5.501, 9.681], [-7.687, 16.455, 9.674], [-7.739, 10.922, 9.708], [-1.957, 6.789, 9.642], [-5.845, 6.742, 9.652], [1.981, 6.86, 9.7], [-5.824, 12.305, 9.693], [-9.632, 12.357, 9.728], [-3.894, 3.962, 11.496], [-3.998, 9.448, 11.517], [-2.02, 8.192, 11.531], [-1.857, 2.808, 11.599], [-7.716, 9.498, 11.6], [-7.676, 15.114, 11.613], [0.062, 4.176, 11.64], [-5.796, 13.688, 11.619], [-9.604, 13.764, 11.658], [-5.878, 8.038, 11.62], [-3.902, 5.217, 13.438], [-4.064, 10.721, 13.46], [-11.447, 11.028, 13.515], [-2.14, 6.792, 13.4], [-0.038, 5.599, 13.535], [-5.915, 6.502, 13.47], [-9.4, 12.35, 13.533], [-5.888, 12.288, 13.532], [-7.676, 10.717, 13.626], [2.034, 6.98, 13.58], [-8.828, 13.596, 15.347], [-1.675, 3.088, 15.401], [-6.43, 13.391, 15.393], [-3.491, 7.19, 15.427], [-5.803, 7.469, 15.418], [-5.412, 11.246, 15.484], [-1.271, 6.935, 15.446], [-4.205, 13.158, 15.459], [-10.177, 11.725, 15.5], [-4.467, 9.27, 15.497], [-0.055, 8.849, 15.516], [0.886, 6.683, 15.538], [0.556, 2.882, 15.531], [1.862, 4.612, 15.556], [-2.595, 5.084, 15.572], [-0.727, 0.984, 15.559], [-6.787, 9.472, 15.538], [-9.029, 9.706, 15.546], [-7.486, 15.354, 15.543], [-2.252, 9.048, 15.58], [-3.193, 11.044, 15.621], [-4.84, 5.353, 15.611], [-0.355, 4.843, 15.658], [-7.55, 13.987, 17.218], [-4.6, 7.94, 17.259], [-5.282, 13.84, 17.239], [-8.819, 12.197, 17.225], [-6.88, 8.171, 17.258], [-5.606, 10.003, 17.295], [-6.564, 12.005, 17.241], [-10.1, 10.418, 17.286], [1.809, 3.298, 17.276], [-2.352, 7.706, 17.276], [-4.305, 11.826, 17.282], [-0.113, 7.476, 17.31], [0.506, 1.533, 17.294], [-3.64, 5.877, 17.333], [-1.412, 5.648, 17.337], [-2.712, 3.813, 17.332], [-5.893, 6.12, 17.316], [2.112, 7.231, 17.312], [3.098, 5.14, 17.336], [-0.467, 3.576, 17.342], [0.846, 5.384, 17.358], [-1.064, 9.531, 17.371], [-3.341, 9.763, 17.364], [-7.846, 10.187, 17.332], [-5.5, 11.285, 19.079], [-4.219, 13.116, 19.054], [-6.469, 13.317, 19.062], [-6.798, 9.457, 19.115], [-9.048, 9.675, 19.102], [-7.44, 15.354, 19.104], [1.907, 4.635, 19.113], [-7.762, 11.498, 19.037], [-10.025, 11.717, 19.074], [-0.679, 0.985, 19.089], [0.932, 6.698, 19.106], [-8.739, 13.535, 19.063], [0.617, 2.823, 19.089], [-1.647, 3.054, 19.107], [-0.03, 8.77, 19.124], [-2.286, 9.006, 19.119], [-0.355, 4.876, 19.14], [-2.609, 5.113, 19.126], [-4.853, 5.35, 19.118], [-3.247, 11.059, 19.108], [-1.319, 6.939, 19.088], [-3.576, 7.181, 19.082], [-5.824, 7.418, 19.073], [-4.538, 9.238, 19.117], [-6.565, 12.015, 20.87], [-5.274, 13.839, 20.871], [-7.532, 14.061, 20.873], [-7.856, 10.193, 20.908], [-10.112, 10.417, 20.891], [3.111, 5.164, 20.908], [0.852, 5.393, 20.913], [-8.822, 12.233, 20.865], [0.532, 1.516, 20.876], [-1.727, 1.745, 20.888], [-0.114, 7.453, 20.893], [1.822, 3.337, 20.887], [-0.436, 3.572, 20.902], [-2.696, 3.806, 20.907], [-1.081, 9.511, 20.92], [-3.341, 9.742, 20.913], [-1.405, 5.629, 20.908], [-3.658, 5.861, 20.905], [-5.917, 6.096, 20.887], [-4.31, 11.794, 20.875], [-2.371, 7.688, 20.882], [-4.627, 7.922, 20.878], [-6.888, 8.148, 20.877], [-5.597, 9.973, 20.895], [-5.51, 11.272, 22.672], [-4.22, 13.095, 22.664], [-6.474, 13.318, 22.676], [-6.801, 9.447, 22.697], [-9.053, 9.674, 22.696], [-7.443, 15.372, 22.7], [1.909, 4.651, 22.704], [-7.766, 11.496, 22.666], [-10.019, 11.724, 22.671], [-0.672, 1.001, 22.674], [0.944, 6.698, 22.688], [-8.733, 13.544, 22.679], [0.619, 2.827, 22.686], [-1.638, 3.05, 22.701], [-0.026, 8.755, 22.7], [-2.285, 8.982, 22.697], [-0.348, 4.875, 22.711], [-2.607, 5.104, 22.706], [-4.861, 5.334, 22.698], [-3.252, 11.037, 22.688], [-1.317, 6.928, 22.678], [-3.574, 7.159, 22.681], [-5.829, 7.391, 22.669], [-4.539, 9.215, 22.696], [-6.564, 12.018, 24.456], [-5.271, 13.84, 24.47], [-7.529, 14.072, 24.479], [-7.852, 10.195, 24.497], [-10.107, 10.426, 24.493], [3.108, 5.176, 24.501], [0.852, 5.395, 24.51], [-8.821, 12.244, 24.454], [0.529, 1.527, 24.474], [-1.729, 1.746, 24.475], [-0.114, 7.443, 24.486], [1.818, 3.348, 24.491], [-0.438, 3.571, 24.499], [-2.694, 3.791, 24.501], [-1.079, 9.49, 24.504], [-3.34, 9.725, 24.491], [-1.404, 5.617, 24.504], [-3.657, 5.841, 24.496], [-5.917, 6.08, 24.473], [-4.309, 11.786, 24.465], [-2.37, 7.666, 24.472], [-4.627, 7.9, 24.468], [-6.886, 8.137, 24.47], [-5.595, 9.961, 24.484], [-5.511, 11.271, 26.249], [-4.219, 13.087, 26.249], [-6.466, 13.322, 26.259], [-6.798, 9.442, 26.289], [-9.053, 9.683, 26.299], [-7.436, 15.39, 26.301], [1.909, 4.669, 26.319], [-7.765, 11.506, 26.248], [-10.018, 11.739, 26.256], [-0.67, 1.009, 26.257], [0.948, 6.695, 26.28], [-8.727, 13.56, 26.268], [0.628, 2.837, 26.289], [-1.635, 3.047, 26.335], [-0.029, 8.741, 26.3], [-2.292, 8.958, 26.284], [-0.342, 4.869, 26.32], [-2.61, 5.09, 26.317], [-4.862, 5.32, 26.29], [-3.258, 11.027, 26.273], [-1.311, 6.907, 26.27], [-3.575, 7.134, 26.265], [-5.834, 7.377, 26.239], [-4.548, 9.199, 26.274]]}}, {"contact_face": "(0001)", "contact_strains_percent": [-1.3, -3.3], "area_angstrom2": 84.7, "formula": "Al60Be160P60", "electron_barrier_eV": 0.35, "hole_barrier_eV": 1.91, "interface_energy_J_per_m2": 1.69, "k_mesh": [4, 2, 1], "largest_force_eV_per_angstrom": 0.062, "relaxation_settled": true, "thickest_mixed_layer_angstrom": 0.0, "contact_atoms": 160, "contact_atoms_over_3.6_angstrom_from_the_semiconductors": 120, "structure_from_the_learned_potential": {"lattice_angstrom": [[7.738, 0.0, 0.0], [0.0, 10.944, 0.0], [1.191, 2.187, 43.672]], "species": ["Be", "Be", "Be", "Be", "Be", "Be", "Be", "Be", "Be", "Be", "Be", "Be", "Be", "Be", "Be", "Be", "Be", "Be", "Be", "Be", "Be", "Be", "Be", "Be", "Be", "Be", "Be", "Be", "Be", "Be", "Be", "Be", "Be", "Be", "Be", "Be", "Be", "Be", "Be", "Be", "P", "P", "P", "P", "Al", "Al", "Al", "Al", "Al", "Al", "Al", "Al", "P", "P", "P", "P", "P", "P", "P", "P", "Al", "Al", "Al", "Al", "Al", "Al", "Al", "Al", "P", "P", "P", "P", "Al", "P", "Al", "P", "Al", "P", "Al", "P", "Al", "P", "Al", "P", "Al", "P", "Al", "P", "Al", "P", "Al", "P", "Al", "P", "Al", "P", "Al", "P", "Al", "P", "Al", "P", "Al", "P", "Al", "P", "Al", "P", "Al", "P", "Al", "P", "Al", "P", "Al", "P", "Al", "P", "Al", "P", "Al", "P", "Al", "P", "Al", "P", "Al", "P", "P", "P", "P", "P", "Al", "Al", "Al", "Al", "Al", "Al", "Al", "Al", "P", "P", "P", "P", "P", "P", "P", "P", "Al", "Al", "Al", "Al", "Al", "Al", "Al", "Al", "P", "P", "P", "P", "Be", "Be", "Be", "Be", "Be", "Be", "Be", "Be", "Be", "Be", "Be", "Be", "Be", "Be", "Be", "Be", "Be", "Be", "Be", "Be", "Be", "Be", "Be", "Be", "Be", "Be", "Be", "Be", "Be", "Be", "Be", "Be", "Be", "Be", "Be", "Be", "Be", "Be", "Be", "Be", "Be", "Be", "Be", "Be", "Be", "Be", "Be", "Be", "Be", "Be", "Be", "Be", "Be", "Be", "Be", "Be", "Be", "Be", "Be", "Be", "Be", "Be", "Be", "Be", "Be", "Be", "Be", "Be", "Be", "Be", "Be", "Be", "Be", "Be", "Be", "Be", "Be", "Be", "Be", "Be", "Be", "Be", "Be", "Be", "Be", "Be", "Be", "Be", "Be", "Be", "Be", "Be", "Be", "Be", "Be", "Be", "Be", "Be", "Be", "Be", "Be", "Be", "Be", "Be", "Be", "Be", "Be", "Be", "Be", "Be", "Be", "Be", "Be", "Be", "Be", "Be", "Be", "Be", "Be", "Be"], "cartesian_positions_angstrom": [[3.609, 4.449, -17.428], [7.478, 4.449, -17.428], [7.452, 11.014, -17.409], [3.583, 11.014, -17.409], [5.521, 9.926, -17.403], [1.652, 9.926, -17.403], [7.47, 8.848, -17.372], [3.601, 8.848, -17.372], [1.661, 5.556, -17.361], [5.53, 5.556, -17.361], [1.664, 1.181, -17.346], [5.534, 1.181, -17.346], [3.597, 6.659, -17.343], [7.467, 6.659, -17.343], [1.685, 3.362, -17.338], [5.555, 3.362, -17.338], [5.54, 7.756, -17.326], [1.67, 7.756, -17.326], [7.479, 2.275, -17.316], [3.61, 2.275, -17.316], [2.937, 5.511, -15.661], [6.806, 5.511, -15.661], [0.964, 4.454, -15.63], [4.833, 4.454, -15.63], [6.802, 9.914, -15.633], [2.933, 9.914, -15.633], [0.988, 10.987, -15.657], [4.857, 10.987, -15.657], [2.946, 1.184, -15.519], [6.816, 1.184, -15.519], [2.958, 3.418, -15.518], [6.827, 3.418, -15.518], [1.001, 6.649, -15.509], [4.871, 6.649, -15.509], [4.848, 8.875, -15.512], [0.979, 8.875, -15.512], [6.788, 7.744, -15.433], [2.918, 7.744, -15.433], [1.032, 2.288, -15.426], [4.901, 2.288, -15.426], [5.737, 1.372, -13.543], [1.868, 1.373, -13.543], [5.893, 6.865, -13.53], [2.023, 6.865, -13.53], [7.687, 10.872, -13.505], [0.068, 5.417, -13.497], [3.937, 5.417, -13.497], [3.818, 10.872, -13.505], [5.855, 2.752, -11.603], [1.986, 2.751, -11.603], [1.905, 8.232, -11.594], [5.775, 8.231, -11.594], [3.927, 4.085, -11.585], [0.058, 4.084, -11.585], [7.704, 9.563, -11.581], [3.835, 9.563, -11.581], [5.822, 1.368, -9.686], [1.952, 1.368, -9.686], [1.937, 6.838, -9.686], [5.806, 6.838, -9.685], [3.875, 5.477, -9.654], [7.745, 5.478, -9.655], [0.014, 10.953, -9.651], [3.883, 10.954, -9.652], [1.944, 8.21, -7.735], [5.813, 8.21, -7.734], [1.938, 2.74, -7.734], [5.808, 2.739, -7.734], [0.011, 9.574, -7.738], [3.88, 9.575, -7.739], [3.873, 4.103, -7.738], [0.003, 4.103, -7.739], [0.003, 0.002, -5.795], [5.808, 6.839, -5.811], [0.004, 5.474, -5.795], [5.807, 1.367, -5.811], [3.872, 0.002, -5.795], [1.939, 6.84, -5.811], [3.872, 5.475, -5.794], [1.938, 1.367, -5.812], [1.935, 2.736, -3.869], [0.0, 9.576, -3.869], [1.935, 8.208, -3.869], [0.0, 4.104, -3.869], [5.804, 2.736, -3.869], [3.869, 9.576, -3.869], [5.804, 8.208, -3.869], [3.869, 4.104, -3.869], [3.869, 5.472, -1.935], [1.935, 1.368, -1.935], [3.869, 10.944, -1.935], [1.935, 6.84, -1.935], [0.0, 5.472, -1.935], [5.804, 1.368, -1.935], [0.0, 10.944, -1.935], [5.804, 6.84, -1.935], [5.804, 8.208, 0.0], [3.869, 4.104, 0.0], [5.804, 2.736, 0.0], [3.869, 9.576, 0.0], [1.935, 8.208, 0.0], [0.0, 4.104, 0.0], [1.935, 2.736, 0.0], [0.0, 9.576, 0.0], [0.0, 0.0, 1.935], [5.804, 6.84, 1.935], [0.0, 5.472, 1.935], [5.804, 1.368, 1.935], [3.869, 0.0, 1.935], [1.935, 6.84, 1.935], [3.869, 5.472, 1.935], [1.935, 1.368, 1.935], [1.935, 2.736, 3.869], [0.0, 9.576, 3.869], [1.935, 8.208, 3.869], [0.0, 4.104, 3.869], [5.804, 2.736, 3.869], [3.869, 9.576, 3.869], [5.804, 8.208, 3.869], [3.869, 4.104, 3.869], [3.866, 5.469, 5.798], [1.931, 1.362, 5.808], [3.865, -0.003, 5.798], [1.932, 6.834, 5.809], [-0.004, 5.469, 5.798], [5.8, 1.362, 5.808], [-0.004, -0.002, 5.798], [5.801, 6.834, 5.809], [7.729, 4.092, 7.738], [3.86, 4.091, 7.737], [3.867, 9.564, 7.738], [-0.002, 9.564, 7.738], [1.93, 8.2, 7.736], [1.926, 2.726, 7.736], [5.8, 8.2, 7.736], [5.795, 2.726, 7.736], [7.724, 5.468, 9.652], [3.855, 5.467, 9.652], [3.864, 10.933, 9.658], [-0.005, 10.933, 9.658], [5.803, 1.351, 9.684], [1.934, 1.35, 9.684], [5.786, 6.826, 9.685], [1.917, 6.826, 9.685], [3.902, 4.073, 11.578], [0.033, 4.073, 11.578], [7.683, 9.536, 11.586], [3.813, 9.536, 11.585], [1.962, 2.74, 11.593], [5.831, 2.741, 11.593], [5.754, 8.203, 11.604], [1.885, 8.203, 11.605], [3.795, 10.869, 13.498], [7.664, 10.869, 13.498], [0.052, 5.375, 13.507], [3.921, 5.375, 13.507], [1.838, 1.377, 13.529], [5.707, 1.377, 13.529], [5.873, 6.823, 13.548], [2.004, 6.823, 13.548], [2.83, 7.768, 15.423], [6.699, 7.768, 15.423], [0.946, 2.277, 15.431], [4.815, 2.277, 15.43], [2.862, 1.18, 15.506], [2.888, 3.409, 15.515], [6.731, 1.18, 15.506], [6.757, 3.409, 15.515], [0.899, 8.894, 15.522], [4.768, 8.894, 15.522], [4.784, 6.658, 15.52], [0.915, 6.658, 15.52], [6.744, 5.521, 15.653], [2.874, 5.521, 15.653], [4.799, 4.445, 15.637], [0.93, 4.445, 15.637], [6.766, 9.93, 15.636], [2.897, 9.93, 15.636], [0.923, 10.987, 15.66], [4.792, 10.987, 15.66], [4.12, 7.75, 17.319], [0.25, 7.75, 17.319], [2.191, 2.288, 17.326], [6.061, 2.288, 17.326], [2.176, 8.836, 17.342], [6.045, 8.836, 17.342], [0.263, 1.19, 17.342], [4.132, 1.19, 17.342], [2.198, 6.656, 17.349], [6.067, 6.656, 17.349], [6.069, 11.032, 17.36], [2.2, 11.032, 17.36], [0.259, 3.38, 17.377], [4.128, 3.38, 17.377], [6.078, 4.458, 17.404], [2.209, 4.458, 17.404], [4.148, 5.546, 17.408], [0.279, 5.546, 17.408], [4.123, 9.924, 17.431], [0.254, 9.924, 17.431], [0.93, 2.276, 19.142], [4.8, 2.276, 19.142], [2.865, 3.367, 19.166], [0.926, 4.462, 19.188], [6.734, 3.367, 19.166], [4.795, 4.462, 19.188], [2.862, 5.558, 19.169], [0.931, 6.653, 19.15], [6.731, 5.558, 19.169], [4.8, 6.653, 19.15], [2.864, 7.748, 19.139], [0.925, 8.837, 19.166], [6.733, 7.748, 19.139], [4.794, 8.837, 19.166], [2.853, 9.931, 19.178], [0.92, 11.026, 19.165], [6.722, 9.931, 19.178], [4.789, 11.026, 19.165], [2.858, 1.18, 19.138], [6.727, 1.18, 19.138], [0.262, 3.366, 20.95], [4.131, 3.366, 20.95], [2.198, 4.461, 20.956], [0.263, 5.556, 20.95], [6.068, 4.461, 20.956], [4.133, 5.556, 20.95], [2.196, 6.651, 20.939], [0.258, 7.745, 20.936], [6.065, 6.651, 20.939], [4.128, 7.745, 20.936], [2.194, 8.837, 20.947], [0.26, 9.932, 20.96], [6.063, 8.837, 20.947], [4.129, 9.932, 20.96], [2.194, 11.027, 20.94], [0.258, 1.178, 20.932], [6.064, 11.027, 20.94], [4.127, 1.178, 20.932], [2.194, 2.273, 20.937], [6.064, 2.273, 20.937], [0.923, 2.272, 22.719], [4.792, 2.272, 22.719], [2.86, 3.366, 22.734], [0.927, 4.46, 22.741], [6.729, 3.366, 22.734], [4.796, 4.46, 22.741], [2.859, 5.554, 22.732], [0.924, 6.649, 22.715], [6.728, 5.554, 22.732], [4.794, 6.649, 22.715], [2.86, 7.744, 22.729], [0.926, 8.838, 22.738], [6.729, 7.744, 22.729], [4.795, 8.838, 22.738], [2.858, 9.932, 22.736], [0.922, 11.026, 22.726], [6.727, 9.932, 22.736], [4.791, 11.026, 22.726], [2.856, 1.176, 22.717], [6.725, 1.176, 22.717], [0.254, 3.367, 24.523], [4.123, 3.367, 24.523], [2.191, 4.463, 24.537], [0.26, 5.551, 24.51], [6.06, 4.463, 24.537], [4.129, 5.551, 24.51], [2.2, 6.646, 24.495], [0.264, 7.741, 24.507], [6.069, 6.646, 24.495], [4.133, 7.741, 24.507], [2.195, 8.838, 24.533], [0.253, 9.935, 24.532], [6.064, 8.838, 24.533], [4.122, 9.935, 24.532], [2.187, 11.025, 24.508], [0.257, 1.176, 24.486], [6.056, 11.025, 24.508], [4.126, 1.176, 24.486], [2.19, 2.272, 24.502], [6.06, 2.272, 24.502]]}, "structure_relaxed_in_r2scan": {"lattice_angstrom": [[7.738, 0.0, 0.0], [0.0, 10.944, 0.0], [1.222, 2.203, 43.69]], "species": ["Be", "Be", "Be", "Be", "Be", "Be", "Be", "Be", "Be", "Be", "Be", "Be", "Be", "Be", "Be", "Be", "Be", "Be", "Be", "Be", "Be", "Be", "Be", "Be", "Be", "Be", "Be", "Be", "Be", "Be", "Be", "Be", "Be", "Be", "Be", "Be", "Be", "Be", "Be", "Be", "P", "P", "P", "P", "Al", "Al", "Al", "Al", "Al", "Al", "Al", "Al", "P", "P", "P", "P", "P", "P", "P", "P", "Al", "Al", "Al", "Al", "Al", "Al", "Al", "Al", "P", "P", "P", "P", "Al", "P", "Al", "P", "Al", "P", "Al", "P", "Al", "P", "Al", "P", "Al", "P", "Al", "P", "Al", "P", "Al", "P", "Al", "P", "Al", "P", "Al", "P", "Al", "P", "Al", "P", "Al", "P", "Al", "P", "Al", "P", "Al", "P", "Al", "P", "Al", "P", "Al", "P", "Al", "P", "Al", "P", "Al", "P", "Al", "P", "Al", "P", "Al", "P", "P", "P", "P", "P", "Al", "Al", "Al", "Al", "Al", "Al", "Al", "Al", "P", "P", "P", "P", "P", "P", "P", "P", "Al", "Al", "Al", "Al", "Al", "Al", "Al", "Al", "P", "P", "P", "P", "Be", "Be", "Be", "Be", "Be", "Be", "Be", "Be", "Be", "Be", "Be", "Be", "Be", "Be", "Be", "Be", "Be", "Be", "Be", "Be", "Be", "Be", "Be", "Be", "Be", "Be", "Be", "Be", "Be", "Be", "Be", "Be", "Be", "Be", "Be", "Be", "Be", "Be", "Be", "Be", "Be", "Be", "Be", "Be", "Be", "Be", "Be", "Be", "Be", "Be", "Be", "Be", "Be", "Be", "Be", "Be", "Be", "Be", "Be", "Be", "Be", "Be", "Be", "Be", "Be", "Be", "Be", "Be", "Be", "Be", "Be", "Be", "Be", "Be", "Be", "Be", "Be", "Be", "Be", "Be", "Be", "Be", "Be", "Be", "Be", "Be", "Be", "Be", "Be", "Be", "Be", "Be", "Be", "Be", "Be", "Be", "Be", "Be", "Be", "Be", "Be", "Be", "Be", "Be", "Be", "Be", "Be", "Be", "Be", "Be", "Be", "Be", "Be", "Be", "Be", "Be", "Be", "Be", "Be", "Be"], "cartesian_positions_angstrom": [[3.603, 4.451, -17.424], [7.472, 4.451, -17.424], [7.44, 11.015, -17.424], [3.571, 11.015, -17.424], [5.503, 9.93, -17.42], [1.634, 9.93, -17.42], [7.462, 8.849, -17.383], [3.593, 8.849, -17.383], [1.653, 5.552, -17.379], [5.522, 5.552, -17.379], [1.647, 1.175, -17.351], [5.516, 1.175, -17.351], [3.587, 6.659, -17.359], [7.457, 6.659, -17.359], [1.669, 3.361, -17.352], [5.538, 3.361, -17.352], [5.534, 7.755, -17.321], [1.664, 7.755, -17.321], [7.457, 2.269, -17.317], [3.588, 2.269, -17.317], [2.938, 5.53, -15.667], [6.807, 5.53, -15.667], [0.965, 4.458, -15.623], [4.834, 4.458, -15.623], [6.795, 9.912, -15.632], [2.926, 9.911, -15.632], [0.97, 10.997, -15.678], [4.84, 10.997, -15.678], [2.929, 1.183, -15.536], [6.798, 1.183, -15.536], [2.948, 3.414, -15.532], [6.817, 3.414, -15.532], [1.001, 6.648, -15.535], [4.87, 6.648, -15.535], [4.838, 8.874, -15.539], [0.969, 8.874, -15.539], [6.79, 7.747, -15.44], [2.921, 7.747, -15.44], [1.021, 2.29, -15.436], [4.89, 2.29, -15.436], [5.745, 1.348, -13.504], [1.876, 1.348, -13.504], [5.913, 6.813, -13.493], [2.044, 6.813, -13.493], [7.692, 10.881, -13.528], [0.1, 5.414, -13.512], [3.969, 5.414, -13.512], [3.822, 10.881, -13.528], [5.863, 2.754, -11.608], [1.994, 2.754, -11.608], [1.924, 8.233, -11.611], [5.793, 8.232, -11.61], [3.935, 4.087, -11.579], [0.066, 4.087, -11.579], [7.72, 9.568, -11.585], [3.852, 9.568, -11.585], [5.824, 1.37, -9.681], [1.955, 1.37, -9.68], [1.944, 6.845, -9.684], [5.813, 6.845, -9.683], [3.882, 5.482, -9.674], [7.752, 5.482, -9.674], [0.017, 10.954, -9.673], [3.886, 10.955, -9.673], [1.945, 8.21, -7.747], [5.815, 8.21, -7.747], [1.941, 2.74, -7.747], [5.81, 2.739, -7.747], [0.012, 9.579, -7.739], [3.881, 9.579, -7.74], [3.876, 4.109, -7.739], [0.006, 4.109, -7.74], [0.004, 0.001, -5.806], [5.809, 6.843, -5.806], [0.004, 5.473, -5.806], [5.807, 1.372, -5.806], [3.873, 0.001, -5.807], [1.939, 6.843, -5.806], [3.873, 5.473, -5.806], [1.938, 1.372, -5.806], [1.935, 2.736, -3.869], [0.0, 9.576, -3.869], [1.935, 8.208, -3.869], [0.0, 4.104, -3.869], [5.804, 2.736, -3.869], [3.869, 9.576, -3.869], [5.804, 8.208, -3.869], [3.869, 4.104, -3.869], [3.869, 5.472, -1.935], [1.935, 1.368, -1.935], [3.869, 10.944, -1.935], [1.935, 6.84, -1.935], [0.0, 5.472, -1.935], [5.804, 1.368, -1.935], [0.0, 10.944, -1.935], [5.804, 6.84, -1.935], [5.804, 8.208, 0.0], [3.869, 4.104, 0.0], [5.804, 2.736, 0.0], [3.869, 9.576, 0.0], [1.935, 8.208, 0.0], [0.0, 4.104, 0.0], [1.935, 2.736, 0.0], [0.0, 9.576, 0.0], [0.0, 0.0, 1.935], [5.804, 6.84, 1.935], [0.0, 5.472, 1.935], [5.804, 1.368, 1.935], [3.869, 0.0, 1.935], [1.935, 6.84, 1.935], [3.869, 5.472, 1.935], [1.935, 1.368, 1.935], [1.935, 2.736, 3.869], [0.0, 9.576, 3.869], [1.935, 8.208, 3.869], [0.0, 4.104, 3.869], [5.804, 2.736, 3.869], [3.869, 9.576, 3.869], [5.804, 8.208, 3.869], [3.869, 4.104, 3.869], [3.865, 5.466, 5.809], [1.93, 1.363, 5.804], [3.864, -0.006, 5.808], [1.931, 6.835, 5.804], [-0.004, 5.466, 5.809], [5.799, 1.362, 5.804], [-0.005, -0.006, 5.808], [5.8, 6.835, 5.805], [7.726, 4.09, 7.738], [3.857, 4.09, 7.738], [3.862, 9.564, 7.738], [-0.007, 9.564, 7.737], [1.926, 8.195, 7.748], [1.923, 2.722, 7.748], [5.796, 8.195, 7.748], [5.793, 2.722, 7.748], [7.719, 5.457, 9.673], [3.849, 5.456, 9.673], [3.855, 10.931, 9.673], [-0.015, 10.931, 9.673], [5.792, 1.349, 9.683], [1.923, 1.349, 9.683], [5.78, 6.815, 9.678], [1.911, 6.815, 9.678], [3.878, 4.061, 11.582], [0.009, 4.061, 11.582], [7.674, 9.52, 11.569], [3.804, 9.52, 11.569], [1.935, 2.726, 11.616], [5.804, 2.726, 11.616], [5.746, 8.19, 11.609], [1.877, 8.19, 11.609], [3.75, 10.832, 13.505], [7.619, 10.832, 13.505], [0.045, 5.368, 13.527], [3.914, 5.368, 13.527], [1.803, 1.288, 13.49], [5.672, 1.288, 13.49], [5.859, 6.781, 13.507], [1.99, 6.781, 13.507], [2.832, 7.775, 15.43], [6.702, 7.775, 15.43], [0.934, 2.287, 15.427], [4.803, 2.287, 15.427], [2.849, 1.192, 15.517], [2.889, 3.412, 15.541], [6.718, 1.192, 15.517], [6.758, 3.412, 15.541], [0.9, 8.897, 15.528], [4.769, 8.897, 15.529], [4.792, 6.667, 15.526], [0.923, 6.667, 15.526], [6.748, 5.534, 15.665], [2.879, 5.534, 15.665], [4.799, 4.444, 15.633], [0.93, 4.444, 15.633], [6.754, 9.936, 15.622], [2.884, 9.936, 15.622], [0.916, 11.014, 15.649], [4.785, 11.014, 15.648], [4.132, 7.753, 17.315], [0.262, 7.753, 17.315], [2.185, 2.295, 17.314], [6.054, 2.295, 17.314], [2.184, 8.843, 17.351], [6.053, 8.843, 17.351], [0.264, 1.199, 17.338], [4.133, 1.199, 17.338], [2.204, 6.659, 17.341], [6.073, 6.659, 17.341], [6.064, 11.034, 17.363], [2.194, 11.034, 17.363], [0.254, 3.39, 17.381], [4.123, 3.39, 17.381], [6.087, 4.469, 17.414], [2.217, 4.469, 17.414], [4.152, 5.556, 17.411], [0.283, 5.556, 17.411], [4.117, 9.932, 17.416], [0.248, 9.932, 17.416], [0.927, 2.28, 19.128], [4.796, 2.28, 19.128], [2.866, 3.379, 19.169], [0.928, 4.468, 19.187], [6.735, 3.379, 19.169], [4.797, 4.468, 19.187], [2.866, 5.558, 19.171], [0.932, 6.664, 19.136], [6.736, 5.558, 19.171], [4.801, 6.664, 19.136], [2.865, 7.758, 19.127], [0.925, 8.848, 19.159], [6.734, 7.758, 19.127], [4.794, 8.848, 19.159], [2.858, 9.941, 19.177], [0.922, 11.035, 19.159], [6.727, 9.941, 19.177], [4.791, 11.035, 19.159], [2.854, 1.186, 19.128], [6.724, 1.186, 19.128], [0.266, 3.379, 20.956], [4.136, 3.379, 20.956], [2.208, 4.471, 20.968], [0.271, 5.563, 20.954], [6.077, 4.471, 20.968], [4.14, 5.563, 20.954], [2.202, 6.66, 20.929], [0.269, 7.752, 20.932], [6.072, 6.66, 20.929], [4.138, 7.752, 20.932], [2.203, 8.847, 20.949], [0.265, 9.942, 20.964], [6.072, 8.847, 20.949], [4.135, 9.942, 20.964], [2.201, 11.037, 20.941], [0.268, 1.186, 20.926], [6.07, 11.037, 20.941], [4.138, 1.186, 20.926], [2.2, 2.279, 20.929], [6.069, 2.279, 20.929], [0.93, 2.279, 22.718], [4.799, 2.279, 22.718], [2.865, 3.378, 22.748], [0.93, 4.47, 22.757], [6.734, 3.378, 22.748], [4.799, 4.47, 22.757], [2.868, 5.563, 22.742], [0.934, 6.66, 22.717], [6.737, 5.563, 22.742], [4.803, 6.66, 22.717], [2.864, 7.753, 22.726], [0.93, 8.847, 22.742], [6.733, 7.753, 22.726], [4.8, 8.847, 22.742], [2.868, 9.941, 22.754], [0.929, 11.038, 22.731], [6.737, 9.941, 22.754], [4.798, 11.038, 22.731], [2.859, 1.188, 22.713], [6.728, 1.188, 22.713], [0.269, 3.382, 24.542], [4.138, 3.382, 24.542], [2.207, 4.476, 24.561], [0.276, 5.566, 24.529], [6.076, 4.476, 24.561], [4.145, 5.566, 24.529], [2.211, 6.662, 24.503], [0.277, 7.753, 24.512], [6.081, 6.662, 24.503], [4.147, 7.753, 24.512], [2.212, 8.847, 24.542], [0.272, 9.944, 24.553], [6.082, 8.847, 24.542], [4.141, 9.944, 24.553], [2.203, 11.041, 24.517], [0.272, 1.186, 24.495], [6.072, 11.041, 24.517], [4.142, 1.186, 24.495], [2.202, 2.277, 24.505], [6.071, 2.277, 24.505]]}}, {"contact_face": "(10-10)", "contact_strains_percent": [4.3, 0.7], "area_angstrom2": 84.7, "formula": "Al51Be140P52", "electron_barrier_eV": 0.66, "hole_barrier_eV": 1.6, "interface_energy_J_per_m2": 1.95, "rough_electron_barriers_at_the_semiconductors_upper_and_lower_faces_from_the_field_in_its_middle_eV": [0.73, 0.59], "k_mesh": [4, 2, 1], "largest_force_eV_per_angstrom": 0.092, "relaxation_settled": true, "thickest_mixed_layer_angstrom": 0.2, "contact_atoms": 140, "contact_atoms_over_3.6_angstrom_from_the_semiconductors": 101, "structure_from_the_learned_potential": {"lattice_angstrom": [[-7.738, 0.0, 0.0], [-3.869, -10.944, 0.0], [2.263, 0.589, 39.109]], "species": ["Be", "Be", "Be", "Be", "Be", "Be", "Be", "Be", "Be", "Be", "Be", "Be", "Be", "Be", "Be", "Be", "Be", "Be", "Be", "Be", "Be", "Be", "Be", "Be", "Be", "Be", "Be", "Be", "Be", "Be", "Be", "Be", "Be", "Be", "Be", "Be", "Be", "Be", "Be", "P", "P", "Be", "Al", "Al", "Al", "P", "P", "P", "Al", "P", "Al", "P", "P", "Al", "Al", "Al", "Al", "Al", "Al", "P", "P", "P", "P", "Al", "P", "Al", "P", "Al", "P", "Al", "P", "Al", "P", "Al", "P", "Al", "P", "Al", "P", "Al", "P", "Al", "P", "Al", "P", "Al", "P", "Al", "P", "Al", "P", "Al", "P", "Al", "P", "Al", "P", "Al", "P", "Al", "P", "Al", "P", "Al", "P", "Al", "P", "Al", "P", "Al", "P", "Al", "P", "Al", "P", "Al", "P", "Al", "P", "P", "P", "P", "P", "Al", "Al", "Al", "Al", "Al", "Al", "Al", "Al", "P", "P", "P", "P", "P", "P", "P", "Al", "P", "Al", "Al", "Al", "Be", "Be", "Be", "Be", "Be", "Be", "Be", "Be", "Be", "Be", "Be", "Be", "Be", "Be", "Be", "Be", "Be", "Be", "Be", "Be", "Be", "Be", "Be", "Be", "Be", "Be", "Be", "Be", "Be", "Be", "Be", "Be", "Be", "Be", "Be", "Be", "Be", "Be", "Be", "Be", "Be", "Be", "Be", "Be", "Be", "Be", "Be", "Be", "Be", "Be", "Be", "Be", "Be", "Be", "Be", "Be", "Be", "Be", "Be", "Be", "Be", "Be", "Be", "Be", "Be", "Be", "Be", "Be", "Be", "Be", "Be", "Be", "Be", "Be", "Be", "Be", "Be", "Be", "Be", "Be", "Be", "Be", "Be", "Be", "Be", "Be", "Be", "Be", "Be", "Be", "Be", "Be", "Be", "Be", "Be", "Be", "Be", "Be", "Be", "Be"], "cartesian_positions_angstrom": [[-5.495, -1.147, -15.893], [-10.091, -9.928, -15.867], [-4.752, -3.343, -15.853], [-1.995, -0.062, -15.856], [-6.632, -8.83, -15.835], [-1.25, -2.249, -15.816], [-7.4, -6.641, -15.789], [-8.179, -4.46, -15.792], [-3.921, -5.538, -15.774], [-3.147, -7.748, -15.767], [-6.871, -2.781, -15.267], [-4.493, -9.349, -15.203], [-2.61, -3.939, -15.217], [-7.998, -10.465, -15.201], [-3.368, -1.7, -15.203], [-5.263, -7.201, -15.166], [-8.753, -8.242, -15.159], [-9.526, -6.099, -15.145], [-7.613, -0.565, -15.166], [-6.03, -5.06, -15.137], [-5.153, -2.224, -13.962], [-5.81, -0.114, -13.95], [-10.4, -9.013, -13.927], [-1.623, -1.128, -13.926], [-4.411, -4.328, -13.908], [-6.872, -7.769, -13.884], [-6.19, -9.911, -13.846], [-8.653, -3.365, -13.832], [-7.909, -5.539, -13.759], [-6.476, -3.869, -13.418], [-7.192, -1.735, -13.327], [-3.048, -2.75, -13.318], [-8.386, -9.376, -13.274], [-2.402, -5.008, -13.242], [-4.605, -8.233, -13.218], [-3.719, -0.561, -13.235], [-5.582, -6.127, -13.101], [-9.259, -7.163, -13.093], [-4.036, -10.524, -13.02], [-3.559, -6.545, -12.014], [-7.446, -6.664, -11.853], [-10.365, -8.717, -11.809], [-6.476, -8.877, -11.721], [-5.757, -2.62, -11.476], [-1.668, -2.796, -11.424], [-3.711, -1.527, -11.368], [-7.725, -1.17, -11.349], [-9.697, -9.456, -9.834], [-3.796, -5.52, -9.806], [-5.73, -4.14, -9.674], [-7.628, -5.502, -9.704], [-1.833, -4.212, -9.598], [-5.876, -9.582, -9.586], [-3.938, 0.007, -9.583], [-7.711, 0.152, -9.469], [-9.674, -8.194, -7.815], [-5.788, -2.769, -7.712], [-1.922, -2.737, -7.711], [-5.82, -8.166, -7.702], [-3.869, -6.835, -7.818], [-7.737, -6.836, -7.762], [-3.881, -1.388, -7.69], [-7.719, -1.378, -7.684], [-7.747, -5.474, -5.802], [-9.665, -9.549, -5.848], [-3.866, -5.491, -5.827], [-5.791, -9.576, -5.805], [-3.871, 0.013, -5.781], [-5.804, -4.131, -5.794], [0.02, 0.012, -5.771], [-1.941, -4.112, -5.797], [-5.804, -2.736, -3.869], [-7.738, -6.84, -3.869], [-1.935, -2.736, -3.869], [-3.869, -6.84, -3.869], [-5.804, -8.208, -3.869], [-3.869, -1.368, -3.869], [-9.673, -8.208, -3.869], [-7.738, -1.368, -3.869], [-3.869, 0.0, -1.935], [-5.804, -4.104, -1.935], [0.0, 0.0, -1.935], [-1.935, -4.104, -1.935], [-3.869, -5.472, -1.935], [-5.804, -9.576, -1.935], [-7.738, -5.472, -1.935], [-9.673, -9.576, -1.935], [-5.804, -8.208, 0.0], [-3.869, -1.368, 0.0], [-9.673, -8.208, 0.0], [-7.738, -1.368, 0.0], [-1.935, -2.736, 0.0], [-3.869, -6.84, 0.0], [-5.804, -2.736, 0.0], [-7.738, -6.84, 0.0], [-3.869, -5.472, 1.935], [-5.804, -9.576, 1.935], [-7.738, -5.472, 1.935], [-9.673, -9.576, 1.935], [0.0, 0.0, 1.935], [-1.935, -4.104, 1.935], [-3.869, 0.0, 1.935], [-5.804, -4.104, 1.935], [-1.935, -2.736, 3.869], [-3.869, -6.84, 3.869], [-5.804, -2.736, 3.869], [-7.738, -6.84, 3.869], [-9.673, -8.208, 3.869], [-7.738, -1.368, 3.869], [-5.804, -8.208, 3.869], [-3.869, -1.368, 3.869], [-0.01, 0.004, 5.792], [-1.936, -4.117, 5.802], [-3.873, -0.004, 5.801], [-5.805, -4.113, 5.802], [-7.738, -5.476, 5.801], [-9.674, -9.578, 5.808], [-3.869, -5.476, 5.797], [-5.811, -9.567, 5.824], [-7.776, -1.391, 7.706], [-3.893, -1.401, 7.728], [-3.842, -6.837, 7.74], [-7.727, -6.829, 7.758], [-9.657, -8.206, 7.74], [-5.787, -8.192, 7.762], [-5.839, -2.752, 7.736], [-1.958, -2.764, 7.739], [-3.832, 0.03, 9.598], [-7.728, -0.007, 9.612], [-3.901, -5.474, 9.667], [-7.799, -5.463, 9.69], [-9.678, -9.629, 9.638], [-5.806, -9.572, 9.7], [-5.81, -4.143, 9.683], [-1.968, -4.087, 9.734], [-7.452, -1.367, 11.484], [-4.101, -6.916, 11.517], [-8.105, -6.903, 11.589], [-5.518, -2.741, 11.566], [-3.683, -1.187, 11.607], [-1.692, -2.604, 11.583], [-9.983, -8.393, 11.616], [-6.068, -8.26, 11.679], [-7.459, -10.526, 13.301], [-7.114, -0.587, 13.437], [-8.938, -6.032, 13.44], [-8.191, -8.2, 13.425], [-4.766, -7.095, 13.533], [-2.832, -1.698, 13.566], [-5.59, -4.849, 13.564], [-4.002, -9.317, 13.563], [-2.066, -3.849, 13.65], [-6.314, -2.816, 13.77], [-9.604, -9.851, 13.989], [-3.39, -5.473, 14.118], [-6.089, -8.823, 14.082], [-8.485, -2.23, 14.148], [-4.209, -3.342, 14.169], [-6.857, -6.554, 14.157], [-5.009, -1.1, 14.155], [-1.476, -0.037, 14.165], [-10.356, -7.695, 14.172], [-7.648, -4.394, 14.207], [-8.605, -7.15, 15.405], [-7.858, -9.34, 15.395], [-3.235, -0.557, 15.416], [-11.343, -10.44, 15.427], [-5.134, -6.016, 15.443], [-4.357, -8.214, 15.44], [-9.391, -4.96, 15.471], [-6.736, -1.654, 15.478], [-2.47, -2.77, 15.529], [-5.922, -3.88, 15.591], [-9.974, -8.791, 16.062], [-4.608, -2.192, 16.088], [-5.726, -9.87, 16.068], [-6.492, -7.69, 16.077], [-3.005, -6.596, 16.095], [-8.077, -3.315, 16.118], [-3.774, -4.424, 16.131], [-5.346, -0.023, 16.095], [-7.266, -5.519, 16.125], [-1.121, -1.103, 16.112], [-9.019, -6.041, 17.429], [-5.53, -4.961, 17.462], [-2.059, -3.864, 17.487], [-8.238, -8.223, 17.395], [-4.754, -7.142, 17.413], [-7.091, -0.568, 17.412], [-7.479, -10.419, 17.395], [-3.988, -9.324, 17.417], [-6.319, -2.761, 17.468], [-2.843, -1.668, 17.43], [-10.367, -7.688, 18.049], [-6.888, -6.598, 18.067], [-3.4, -5.512, 18.072], [-9.596, -9.869, 18.026], [-6.118, -8.779, 18.029], [-8.457, -2.206, 18.048], [-4.969, -1.11, 18.055], [-1.479, -0.02, 18.048], [-7.664, -4.412, 18.066], [-4.19, -3.311, 18.05], [-8.632, -7.138, 19.378], [-5.147, -6.049, 19.384], [-9.402, -4.959, 19.4], [-7.859, -9.32, 19.363], [-4.376, -8.228, 19.365], [-6.706, -1.668, 19.381], [-3.222, -0.569, 19.366], [-11.341, -10.421, 19.36], [-5.924, -3.864, 19.408], [-2.449, -2.764, 19.399], [-9.986, -8.78, 19.993], [-6.503, -7.685, 20.01], [-3.014, -6.597, 20.029], [-5.35, -0.02, 19.996], [-5.729, -9.873, 19.986], [-8.055, -3.313, 20.006], [-4.584, -2.208, 19.994], [-1.092, -1.118, 20.0], [-7.276, -5.507, 20.035], [-3.795, -4.414, 20.018], [-8.246, -8.226, 21.33], [-4.763, -7.135, 21.332], [-9.017, -6.046, 21.374], [-7.471, -10.416, 21.303], [-3.988, -9.325, 21.315], [-6.314, -2.767, 21.348], [-2.844, -1.669, 21.327], [-7.092, -0.572, 21.31], [-5.534, -4.962, 21.349], [-2.052, -3.87, 21.352], [-9.608, -9.864, 21.95], [-6.103, -8.778, 21.936], [-10.366, -7.684, 21.969], [-4.973, -1.111, 21.944], [-1.474, -0.023, 21.941], [-7.658, -4.419, 21.977], [-4.2, -3.325, 21.929], [-8.443, -2.22, 21.946], [-6.882, -6.604, 22.001], [-3.409, -5.496, 21.995]]}, "structure_relaxed_in_r2scan": {"lattice_angstrom": [[-7.738, 0.0, 0.0], [-3.869, -10.944, 0.0], [2.249, 0.591, 39.092]], "species": ["Be", "Be", "Be", "Be", "Be", "Be", "Be", "Be", "Be", "Be", "Be", "Be", "Be", "Be", "Be", "Be", "Be", "Be", "Be", "Be", "Be", "Be", "Be", "Be", "Be", "Be", "Be", "Be", "Be", "Be", "Be", "Be", "Be", "Be", "Be", "Be", "Be", "Be", "Be", "P", "P", "Be", "Al", "Al", "Al", "P", "P", "P", "Al", "P", "Al", "P", "P", "Al", "Al", "Al", "Al", "Al", "Al", "P", "P", "P", "P", "Al", "P", "Al", "P", "Al", "P", "Al", "P", "Al", "P", "Al", "P", "Al", "P", "Al", "P", "Al", "P", "Al", "P", "Al", "P", "Al", "P", "Al", "P", "Al", "P", "Al", "P", "Al", "P", "Al", "P", "Al", "P", "Al", "P", "Al", "P", "Al", "P", "Al", "P", "Al", "P", "Al", "P", "Al", "P", "Al", "P", "Al", "P", "Al", "P", "P", "P", "P", "P", "Al", "Al", "Al", "Al", "Al", "Al", "Al", "Al", "P", "P", "P", "P", "P", "P", "P", "Al", "P", "Al", "Al", "Al", "Be", "Be", "Be", "Be", "Be", "Be", "Be", "Be", "Be", "Be", "Be", "Be", "Be", "Be", "Be", "Be", "Be", "Be", "Be", "Be", "Be", "Be", "Be", "Be", "Be", "Be", "Be", "Be", "Be", "Be", "Be", "Be", "Be", "Be", "Be", "Be", "Be", "Be", "Be", "Be", "Be", "Be", "Be", "Be", "Be", "Be", "Be", "Be", "Be", "Be", "Be", "Be", "Be", "Be", "Be", "Be", "Be", "Be", "Be", "Be", "Be", "Be", "Be", "Be", "Be", "Be", "Be", "Be", "Be", "Be", "Be", "Be", "Be", "Be", "Be", "Be", "Be", "Be", "Be", "Be", "Be", "Be", "Be", "Be", "Be", "Be", "Be", "Be", "Be", "Be", "Be", "Be", "Be", "Be", "Be", "Be", "Be", "Be", "Be", "Be"], "cartesian_positions_angstrom": [[-5.482, -1.135, -15.911], [-10.078, -9.931, -15.862], [-4.729, -3.345, -15.853], [-1.99, -0.063, -15.862], [-6.636, -8.819, -15.844], [-1.239, -2.233, -15.808], [-7.386, -6.647, -15.792], [-8.146, -4.471, -15.795], [-3.905, -5.542, -15.766], [-3.129, -7.747, -15.759], [-6.854, -2.765, -15.278], [-4.493, -9.334, -15.216], [-2.577, -3.952, -15.23], [-7.99, -10.474, -15.195], [-3.358, -1.694, -15.217], [-5.261, -7.203, -15.188], [-8.756, -8.23, -15.159], [-9.501, -6.096, -15.159], [-7.603, -0.542, -15.167], [-6.002, -5.068, -15.146], [-5.129, -2.2, -13.971], [-5.8, -0.134, -13.978], [-10.399, -9.023, -13.946], [-1.623, -1.123, -13.959], [-4.372, -4.33, -13.925], [-6.862, -7.779, -13.921], [-6.177, -9.926, -13.84], [-8.638, -3.343, -13.831], [-7.882, -5.53, -13.769], [-6.454, -3.858, -13.45], [-7.165, -1.723, -13.335], [-3.011, -2.764, -13.372], [-8.392, -9.374, -13.264], [-2.363, -4.991, -13.272], [-4.609, -8.262, -13.242], [-3.721, -0.551, -13.194], [-5.584, -6.118, -13.122], [-9.27, -7.161, -13.096], [-4.044, -10.508, -13.017], [-3.579, -6.504, -12.039], [-7.42, -6.674, -11.865], [-10.432, -8.7, -11.826], [-6.413, -8.872, -11.745], [-5.751, -2.632, -11.489], [-1.69, -2.77, -11.441], [-3.724, -1.526, -11.314], [-7.701, -1.21, -11.321], [-9.721, -9.438, -9.851], [-3.806, -5.514, -9.817], [-5.746, -4.145, -9.673], [-7.643, -5.51, -9.716], [-1.846, -4.204, -9.613], [-5.897, -9.598, -9.589], [-3.968, 0.015, -9.572], [-7.719, 0.149, -9.474], [-9.691, -8.196, -7.83], [-5.803, -2.773, -7.722], [-1.931, -2.741, -7.73], [-5.828, -8.169, -7.722], [-3.88, -6.829, -7.818], [-7.751, -6.839, -7.763], [-3.896, -1.39, -7.682], [-7.731, -1.379, -7.682], [-7.752, -5.476, -5.814], [-9.671, -9.546, -5.847], [-3.871, -5.49, -5.835], [-5.797, -9.57, -5.807], [-3.876, 0.012, -5.787], [-5.81, -4.128, -5.79], [0.014, 0.011, -5.78], [-1.945, -4.109, -5.798], [-5.804, -2.736, -3.869], [-7.738, -6.84, -3.869], [-1.935, -2.736, -3.869], [-3.869, -6.84, -3.869], [-5.804, -8.208, -3.869], [-3.869, -1.368, -3.869], [-9.673, -8.208, -3.869], [-7.738, -1.368, -3.869], [-3.869, 0.0, -1.935], [-5.804, -4.104, -1.935], [0.0, 0.0, -1.935], [-1.935, -4.104, -1.935], [-3.869, -5.472, -1.935], [-5.804, -9.576, -1.935], [-7.738, -5.472, -1.935], [-9.673, -9.576, -1.935], [-5.804, -8.208, 0.0], [-3.869, -1.368, 0.0], [-9.673, -8.208, 0.0], [-7.738, -1.368, 0.0], [-1.935, -2.736, 0.0], [-3.869, -6.84, 0.0], [-5.804, -2.736, 0.0], [-7.738, -6.84, 0.0], [-3.869, -5.472, 1.935], [-5.804, -9.576, 1.935], [-7.738, -5.472, 1.935], [-9.673, -9.576, 1.935], [0.0, 0.0, 1.935], [-1.935, -4.104, 1.935], [-3.869, 0.0, 1.935], [-5.804, -4.104, 1.935], [-1.935, -2.736, 3.869], [-3.869, -6.84, 3.869], [-5.804, -2.736, 3.869], [-7.738, -6.84, 3.869], [-9.673, -8.208, 3.869], [-7.738, -1.368, 3.869], [-5.804, -8.208, 3.869], [-3.869, -1.368, 3.869], [-0.011, 0.003, 5.801], [-1.938, -4.111, 5.8], [-3.875, -0.001, 5.806], [-5.807, -4.105, 5.807], [-7.738, -5.471, 5.805], [-9.677, -9.571, 5.812], [-3.871, -5.472, 5.804], [-5.812, -9.563, 5.825], [-7.779, -1.391, 7.708], [-3.897, -1.402, 7.716], [-3.85, -6.831, 7.737], [-7.729, -6.821, 7.751], [-9.66, -8.195, 7.756], [-5.791, -8.184, 7.774], [-5.839, -2.756, 7.763], [-1.963, -2.761, 7.749], [-3.825, 0.022, 9.589], [-7.743, 0.011, 9.605], [-3.908, -5.48, 9.678], [-7.799, -5.45, 9.679], [-9.676, -9.627, 9.637], [-5.825, -9.549, 9.706], [-5.812, -4.126, 9.719], [-1.977, -4.088, 9.727], [-7.483, -1.35, 11.467], [-4.135, -6.973, 11.486], [-8.16, -6.881, 11.566], [-5.531, -2.673, 11.594], [-3.651, -1.197, 11.576], [-1.687, -2.638, 11.605], [-9.985, -8.386, 11.616], [-6.127, -8.222, 11.693], [-7.461, -10.571, 13.32], [-7.103, -0.597, 13.446], [-8.933, -6.003, 13.456], [-8.186, -8.185, 13.443], [-4.763, -7.077, 13.538], [-2.822, -1.708, 13.596], [-5.581, -4.842, 13.606], [-3.993, -9.329, 13.622], [-2.059, -3.837, 13.684], [-6.307, -2.816, 13.805], [-9.602, -9.872, 13.993], [-3.383, -5.457, 14.138], [-6.088, -8.81, 14.084], [-8.478, -2.211, 14.185], [-4.2, -3.332, 14.187], [-6.844, -6.552, 14.179], [-5.016, -1.109, 14.212], [-1.477, -0.058, 14.207], [-10.349, -7.66, 14.194], [-7.639, -4.398, 14.221], [-8.602, -7.133, 15.426], [-7.859, -9.346, 15.398], [-3.237, -0.565, 15.442], [-11.335, -10.468, 15.448], [-5.124, -6.018, 15.479], [-4.353, -8.203, 15.457], [-9.39, -4.944, 15.503], [-6.728, -1.649, 15.517], [-2.456, -2.775, 15.563], [-5.917, -3.878, 15.607], [-9.984, -8.779, 16.045], [-4.606, -2.19, 16.104], [-5.718, -9.881, 16.066], [-6.493, -7.683, 16.085], [-2.996, -6.595, 16.103], [-8.069, -3.312, 16.107], [-3.772, -4.424, 16.14], [-5.346, -0.03, 16.115], [-7.261, -5.511, 16.125], [-1.121, -1.105, 16.136], [-9.013, -6.04, 17.431], [-5.532, -4.953, 17.466], [-2.055, -3.86, 17.477], [-8.237, -8.227, 17.396], [-4.749, -7.137, 17.419], [-7.094, -0.567, 17.438], [-7.478, -10.422, 17.41], [-3.989, -9.323, 17.424], [-6.311, -2.77, 17.475], [-2.843, -1.668, 17.458], [-10.365, -7.682, 18.052], [-6.884, -6.6, 18.051], [-3.398, -5.504, 18.061], [-9.6, -9.871, 18.023], [-6.117, -8.776, 18.019], [-8.454, -2.206, 18.046], [-4.966, -1.114, 18.057], [-1.478, -0.018, 18.044], [-7.659, -4.415, 18.06], [-4.186, -3.311, 18.039], [-8.627, -7.137, 19.372], [-5.144, -6.046, 19.386], [-9.408, -4.954, 19.391], [-7.862, -9.318, 19.362], [-4.377, -8.221, 19.357], [-6.704, -1.669, 19.389], [-3.224, -0.564, 19.376], [-11.342, -10.418, 19.361], [-5.923, -3.867, 19.385], [-2.444, -2.772, 19.387], [-9.988, -8.772, 19.981], [-6.504, -7.678, 20.0], [-3.013, -6.598, 20.012], [-5.354, -0.014, 19.977], [-5.731, -9.864, 19.97], [-8.051, -3.32, 19.995], [-4.58, -2.214, 19.986], [-1.09, -1.122, 19.982], [-7.281, -5.499, 20.016], [-3.798, -4.413, 20.016], [-8.244, -8.225, 21.319], [-4.758, -7.14, 21.312], [-9.01, -6.047, 21.352], [-7.469, -10.421, 21.289], [-3.991, -9.324, 21.314], [-6.308, -2.77, 21.345], [-2.845, -1.663, 21.332], [-7.093, -0.569, 21.301], [-5.538, -4.953, 21.327], [-2.06, -3.856, 21.333], [-9.608, -9.865, 21.93], [-6.111, -8.773, 21.914], [-10.362, -7.677, 21.948], [-4.975, -1.11, 21.903], [-1.474, -0.022, 21.908], [-7.665, -4.412, 21.957], [-4.196, -3.324, 21.91], [-8.438, -2.226, 21.922], [-6.885, -6.6, 21.972], [-3.414, -5.483, 21.966]]}}, {"contact_face": "(10-10)", "contact_strains_percent": [0.2, -4.8], "area_angstrom2": 84.7, "formula": "Al52Be156P52", "electron_barrier_eV": 0.81, "hole_barrier_eV": 1.45, "interface_energy_J_per_m2": 1.89, "k_mesh": [4, 4, 1], "largest_force_eV_per_angstrom": 0.079, "relaxation_settled": true, "thickest_mixed_layer_angstrom": 0.0, "contact_atoms": 156, "contact_atoms_over_3.6_angstrom_from_the_semiconductors": 110, "structure_from_the_learned_potential": {"lattice_angstrom": [[7.738, 5.472, 0.0], [-7.738, 5.472, 0.0], [-5.654, 0.453, 39.698]], "species": ["Be", "Be", "Be", "Be", "Be", "Be", "Be", "Be", "Be", "Be", "Be", "Be", "Be", "Be", "Be", "Be", "Be", "Be", "Be", "Be", "Be", "Be", "Be", "Be", "Be", "Be", "Be", "Be", "Be", "Be", "Be", "Be", "Be", "Be", "Be", "Be", "Be", "Be", "Be", "Be", "Be", "Be", "Be", "Be", "Be", "Al", "Al", "P", "Al", "P", "P", "P", "Al", "P", "P", "Al", "P", "P", "Al", "Al", "Al", "Al", "Al", "Al", "Al", "P", "P", "P", "P", "Al", "P", "Al", "P", "Al", "P", "Al", "P", "Al", "P", "Al", "P", "Al", "P", "Al", "P", "Al", "P", "Al", "P", "Al", "P", "Al", "P", "Al", "P", "Al", "P", "Al", "P", "Al", "P", "Al", "P", "Al", "P", "Al", "P", "Al", "P", "Al", "P", "Al", "P", "Al", "P", "Al", "P", "Al", "P", "Al", "P", "Al", "P", "Al", "P", "P", "P", "P", "P", "Al", "Al", "Al", "Al", "Al", "Al", "Al", "P", "P", "Al", "P", "P", "Al", "P", "P", "P", "Al", "P", "Al", "Al", "Be", "Be", "Be", "Be", "Be", "Be", "Be", "Be", "Be", "Be", "Be", "Be", "Be", "Be", "Be", "Be", "Be", "Be", "Be", "Be", "Be", "Be", "Be", "Be", "Be", "Be", "Be", "Be", "Be", "Be", "Be", "Be", "Be", "Be", "Be", "Be", "Be", "Be", "Be", "Be", "Be", "Be", "Be", "Be", "Be", "Be", "Be", "Be", "Be", "Be", "Be", "Be", "Be", "Be", "Be", "Be", "Be", "Be", "Be", "Be", "Be", "Be", "Be", "Be", "Be", "Be", "Be", "Be", "Be", "Be", "Be", "Be", "Be", "Be", "Be", "Be", "Be", "Be", "Be", "Be", "Be", "Be", "Be", "Be", "Be", "Be", "Be", "Be", "Be", "Be", "Be", "Be", "Be", "Be", "Be", "Be", "Be", "Be", "Be", "Be", "Be", "Be", "Be", "Be", "Be", "Be", "Be", "Be", "Be", "Be", "Be"], "cartesian_positions_angstrom": [[0.812, 5.982, -16.296], [-1.313, 5.483, -16.294], [-2.018, 8.975, -16.252], [-5.547, 4.494, -16.247], [-3.427, 4.991, -16.243], [0.094, 9.473, -16.235], [3.605, 3.0, -16.242], [2.927, 6.487, -16.224], [1.487, 2.484, -16.218], [-0.618, 1.988, -16.197], [5.018, 6.977, -16.179], [-0.612, 7.5, -15.602], [-2.707, 6.98, -15.583], [-4.828, 6.48, -15.556], [1.486, 7.957, -15.539], [0.101, 3.967, -15.534], [-2.01, 3.514, -15.511], [2.192, 4.5, -15.521], [3.602, 8.493, -15.492], [-6.94, 5.976, -15.484], [4.314, 4.984, -15.458], [6.432, 5.477, -15.422], [-0.232, 5.76, -14.492], [-2.349, 5.275, -14.299], [2.54, 2.734, -14.29], [1.159, 9.711, -14.262], [-3.06, 8.677, -14.274], [-0.976, 9.184, -14.264], [3.949, 6.744, -14.246], [-4.49, 4.797, -14.22], [0.424, 2.225, -14.201], [1.848, 6.241, -14.173], [-1.675, 1.731, -14.076], [-1.627, 7.162, -13.683], [-3.067, 3.326, -13.584], [-3.77, 6.746, -13.58], [2.588, 8.271, -13.561], [-5.84, 6.267, -13.571], [0.435, 7.694, -13.55], [-0.944, 3.828, -13.533], [1.099, 4.284, -13.537], [3.236, 4.723, -13.523], [5.276, 5.194, -13.384], [7.493, 5.65, -13.31], [-0.163, 5.898, -12.506], [2.232, 2.679, -11.858], [-1.909, 2.413, -11.697], [-3.98, 3.71, -11.669], [-1.808, 8.302, -11.654], [4.038, 4.278, -11.577], [0.089, 3.986, -11.549], [-0.031, 9.861, -11.493], [1.593, 8.158, -11.42], [-5.723, 6.885, -9.784], [-1.952, 6.81, -9.764], [-3.882, 5.404, -9.834], [5.836, 6.858, -9.597], [1.877, 6.789, -9.565], [3.884, 5.541, -9.619], [-0.037, 5.451, -9.608], [0.054, 11.044, -9.538], [-1.94, 8.176, -7.772], [1.984, 2.724, -7.781], [1.934, 8.222, -7.681], [-1.954, 2.783, -7.703], [-3.884, 4.135, -7.803], [3.892, 4.111, -7.74], [-0.002, 9.566, -7.704], [0.017, 4.067, -7.716], [-3.872, 5.472, -5.818], [1.947, 6.83, -5.785], [-0.004, 0.007, -5.784], [-1.929, 6.832, -5.822], [0.009, 5.47, -5.794], [-1.941, 1.374, -5.806], [3.879, 5.466, -5.79], [1.937, 1.37, -5.829], [-1.935, 8.208, -3.869], [-3.869, 4.104, -3.869], [1.935, 2.736, -3.869], [0.0, 9.576, -3.869], [1.935, 8.208, -3.869], [0.0, 4.104, -3.869], [-1.935, 2.736, -3.869], [3.869, 4.104, -3.869], [-7.738, 5.472, -1.935], [-1.935, 6.84, -1.935], [3.869, 5.472, -1.935], [1.935, 1.368, -1.935], [-3.869, 5.472, -1.935], [1.935, 6.84, -1.935], [0.0, 5.472, -1.935], [-1.935, 1.368, -1.935], [1.935, 2.736, 0.0], [0.0, 9.576, 0.0], [-1.935, 2.736, 0.0], [3.869, 4.104, 0.0], [-1.935, 8.208, 0.0], [-3.869, 4.104, 0.0], [1.935, 8.208, 0.0], [0.0, 4.104, 0.0], [3.869, 5.472, 1.935], [1.935, 1.368, 1.935], [0.0, 5.472, 1.935], [-1.935, 1.368, 1.935], [-7.738, 5.472, 1.935], [-1.935, 6.84, 1.935], [-3.869, 5.472, 1.935], [1.935, 6.84, 1.935], [-1.935, 2.736, 3.869], [3.869, 4.104, 3.869], [1.935, 8.208, 3.869], [0.0, 4.104, 3.869], [1.935, 2.736, 3.869], [0.0, 9.576, 3.869], [-1.935, 8.208, 3.869], [-3.869, 4.104, 3.869], [0.004, 5.467, 5.796], [-1.95, 1.37, 5.804], [-3.879, 5.47, 5.819], [1.941, 6.828, 5.785], [3.872, 5.462, 5.793], [-5.81, 6.838, 5.826], [-0.013, 0.003, 5.786], [-1.935, 6.829, 5.821], [-0.015, 9.561, 7.704], [0.004, 4.06, 7.714], [3.878, 4.102, 7.739], [-3.897, 4.126, 7.799], [-1.968, 2.775, 7.703], [1.919, 8.214, 7.685], [1.969, 2.715, 7.78], [-1.952, 8.169, 7.775], [0.028, 11.035, 9.539], [-0.052, 5.439, 9.608], [3.861, 5.526, 9.62], [1.86, 6.781, 9.569], [5.808, 6.847, 9.594], [-3.898, 5.392, 9.83], [-1.97, 6.796, 9.763], [-5.741, 6.868, 9.778], [1.565, 8.152, 11.424], [-0.063, 9.844, 11.489], [0.067, 3.962, 11.543], [4.015, 4.257, 11.575], [-1.832, 8.279, 11.663], [-4.015, 3.726, 11.695], [-1.939, 2.416, 11.686], [2.212, 2.655, 11.855], [-0.187, 5.862, 12.506], [7.476, 5.609, 13.318], [5.26, 5.152, 13.387], [3.216, 4.682, 13.523], [1.079, 4.244, 13.537], [-0.962, 3.784, 13.535], [0.418, 7.649, 13.556], [2.566, 8.216, 13.564], [-5.862, 6.225, 13.568], [-3.787, 6.707, 13.574], [-3.083, 3.273, 13.588], [-1.647, 7.118, 13.686], [-1.691, 1.69, 14.074], [1.83, 6.197, 14.181], [0.406, 2.182, 14.203], [-4.504, 4.747, 14.19], [3.934, 6.7, 14.248], [-0.995, 9.138, 14.269], [-3.077, 8.633, 14.276], [1.144, 9.664, 14.269], [2.521, 2.692, 14.286], [-2.366, 5.231, 14.303], [-0.25, 5.719, 14.494], [6.407, 5.431, 15.423], [4.29, 4.938, 15.462], [-6.964, 5.93, 15.487], [3.578, 8.446, 15.492], [2.17, 4.455, 15.523], [-2.032, 3.466, 15.514], [0.078, 3.924, 15.535], [1.463, 7.91, 15.545], [-4.849, 6.432, 15.549], [-2.729, 6.935, 15.585], [-0.635, 7.455, 15.608], [4.998, 6.933, 16.179], [-0.638, 1.944, 16.2], [1.468, 2.442, 16.218], [2.906, 6.443, 16.226], [3.585, 2.956, 16.242], [0.074, 9.428, 16.239], [-3.447, 4.944, 16.242], [-5.569, 4.447, 16.248], [-2.039, 8.931, 16.256], [-1.334, 5.439, 16.297], [0.792, 5.939, 16.3], [-3.802, 6.682, 17.535], [-0.98, 3.684, 17.52], [-1.694, 7.184, 17.56], [-5.907, 6.188, 17.522], [1.13, 4.188, 17.538], [0.42, 7.686, 17.543], [3.238, 4.699, 17.509], [2.528, 8.174, 17.516], [5.346, 5.2, 17.49], [-3.099, 3.198, 17.496], [7.458, 5.69, 17.49], [-2.395, 5.183, 18.229], [0.418, 2.2, 18.216], [-0.277, 5.687, 18.246], [-4.505, 4.691, 18.218], [2.536, 2.706, 18.222], [1.838, 6.189, 18.219], [-3.095, 8.678, 18.227], [3.944, 6.685, 18.216], [-0.987, 9.179, 18.225], [-1.688, 1.705, 18.188], [1.127, 9.67, 18.224], [-2.743, 6.933, 19.506], [0.07, 3.944, 19.501], [-0.636, 7.432, 19.513], [-4.857, 6.433, 19.493], [2.181, 4.448, 19.502], [1.476, 7.924, 19.5], [4.291, 4.944, 19.491], [3.586, 8.422, 19.491], [6.4, 5.442, 19.485], [-2.041, 3.443, 19.485], [-6.968, 5.935, 19.494], [-1.337, 5.439, 20.209], [1.476, 2.458, 20.193], [0.774, 5.941, 20.218], [-3.446, 4.94, 20.199], [3.589, 2.955, 20.206], [2.886, 6.437, 20.203], [-2.039, 8.927, 20.21], [4.991, 6.932, 20.194], [0.07, 9.415, 20.209], [-0.636, 1.956, 20.194], [-5.557, 4.438, 20.198], [-1.688, 7.182, 21.483], [1.12, 4.205, 21.48], [0.419, 7.675, 21.509], [-3.794, 6.684, 21.482], [3.234, 4.699, 21.476], [2.526, 8.168, 21.481], [5.34, 5.192, 21.475], [-3.096, 3.2, 21.472], [7.45, 5.68, 21.469], [-0.988, 3.701, 21.472], [-5.909, 6.181, 21.454], [-0.284, 5.698, 22.211], [2.53, 2.713, 22.16], [1.829, 6.19, 22.21], [-2.392, 5.195, 22.189], [-3.1, 8.674, 22.184], [3.94, 6.688, 22.176], [-0.99, 9.169, 22.201], [-1.692, 1.709, 22.162], [1.129, 9.653, 22.179], [0.415, 2.21, 22.14], [-4.499, 4.683, 22.161]]}, "structure_relaxed_in_r2scan": {"lattice_angstrom": [[7.738, 5.472, 0.0], [-7.738, 5.472, 0.0], [-5.65, 0.452, 39.69]], "species": ["Be", "Be", "Be", "Be", "Be", "Be", "Be", "Be", "Be", "Be", "Be", "Be", "Be", "Be", "Be", "Be", "Be", "Be", "Be", "Be", "Be", "Be", "Be", "Be", "Be", "Be", "Be", "Be", "Be", "Be", "Be", "Be", "Be", "Be", "Be", "Be", "Be", "Be", "Be", "Be", "Be", "Be", "Be", "Be", "Be", "Al", "Al", "P", "Al", "P", "P", "P", "Al", "P", "P", "Al", "P", "P", "Al", "Al", "Al", "Al", "Al", "Al", "Al", "P", "P", "P", "P", "Al", "P", "Al", "P", "Al", "P", "Al", "P", "Al", "P", "Al", "P", "Al", "P", "Al", "P", "Al", "P", "Al", "P", "Al", "P", "Al", "P", "Al", "P", "Al", "P", "Al", "P", "Al", "P", "Al", "P", "Al", "P", "Al", "P", "Al", "P", "Al", "P", "Al", "P", "Al", "P", "Al", "P", "Al", "P", "Al", "P", "Al", "P", "Al", "P", "P", "P", "P", "P", "Al", "Al", "Al", "Al", "Al", "Al", "Al", "P", "P", "Al", "P", "P", "Al", "P", "P", "P", "Al", "P", "Al", "Al", "Be", "Be", "Be", "Be", "Be", "Be", "Be", "Be", "Be", "Be", "Be", "Be", "Be", "Be", "Be", "Be", "Be", "Be", "Be", "Be", "Be", "Be", "Be", "Be", "Be", "Be", "Be", "Be", "Be", "Be", "Be", "Be", "Be", "Be", "Be", "Be", "Be", "Be", "Be", "Be", "Be", "Be", "Be", "Be", "Be", "Be", "Be", "Be", "Be", "Be", "Be", "Be", "Be", "Be", "Be", "Be", "Be", "Be", "Be", "Be", "Be", "Be", "Be", "Be", "Be", "Be", "Be", "Be", "Be", "Be", "Be", "Be", "Be", "Be", "Be", "Be", "Be", "Be", "Be", "Be", "Be", "Be", "Be", "Be", "Be", "Be", "Be", "Be", "Be", "Be", "Be", "Be", "Be", "Be", "Be", "Be", "Be", "Be", "Be", "Be", "Be", "Be", "Be", "Be", "Be", "Be", "Be", "Be", "Be", "Be", "Be"], "cartesian_positions_angstrom": [[0.812, 5.985, -16.298], [-1.319, 5.487, -16.288], [-2.016, 8.976, -16.239], [-5.538, 4.505, -16.246], [-3.422, 5.0, -16.247], [0.096, 9.473, -16.231], [3.61, 3.007, -16.256], [2.931, 6.488, -16.227], [1.49, 2.486, -16.226], [-0.612, 1.989, -16.189], [5.017, 6.972, -16.167], [-0.612, 7.5, -15.621], [-2.708, 6.983, -15.583], [-4.822, 6.492, -15.576], [1.484, 7.952, -15.562], [0.101, 3.963, -15.548], [-2.02, 3.518, -15.502], [2.195, 4.5, -15.54], [3.598, 8.498, -15.499], [-6.924, 5.977, -15.486], [4.313, 4.977, -15.471], [6.442, 5.473, -15.4], [-0.225, 5.759, -14.512], [-2.352, 5.282, -14.303], [2.555, 2.751, -14.317], [1.165, 9.708, -14.289], [-3.066, 8.684, -14.289], [-0.967, 9.18, -14.273], [3.948, 6.733, -14.255], [-4.487, 4.809, -14.251], [0.432, 2.229, -14.213], [1.849, 6.233, -14.18], [-1.675, 1.733, -14.046], [-1.63, 7.168, -13.686], [-3.09, 3.348, -13.556], [-3.77, 6.757, -13.588], [2.577, 8.268, -13.596], [-5.822, 6.274, -13.59], [0.448, 7.694, -13.584], [-0.946, 3.839, -13.54], [1.104, 4.275, -13.563], [3.231, 4.726, -13.55], [5.28, 5.171, -13.408], [7.506, 5.643, -13.323], [-0.172, 5.892, -12.549], [2.27, 2.625, -11.874], [-1.879, 2.408, -11.672], [-3.941, 3.592, -11.568], [-1.842, 8.289, -11.673], [4.018, 4.28, -11.58], [0.094, 3.989, -11.548], [-0.086, 9.887, -11.478], [1.559, 8.2, -11.443], [-5.718, 6.883, -9.773], [-1.963, 6.823, -9.751], [-3.876, 5.383, -9.865], [5.851, 6.851, -9.574], [1.848, 6.805, -9.585], [3.87, 5.566, -9.635], [-0.054, 5.453, -9.608], [0.062, 11.046, -9.513], [-1.949, 8.184, -7.78], [1.982, 2.728, -7.789], [1.931, 8.22, -7.696], [-1.962, 2.79, -7.705], [-3.892, 4.139, -7.801], [3.884, 4.124, -7.748], [-0.002, 9.56, -7.689], [0.011, 4.07, -7.712], [-3.877, 5.472, -5.828], [1.946, 6.832, -5.784], [-0.004, 0.01, -5.79], [-1.936, 6.839, -5.817], [0.004, 5.474, -5.803], [-1.943, 1.376, -5.8], [3.877, 5.465, -5.8], [1.935, 1.378, -5.824], [-1.935, 8.208, -3.869], [-3.869, 4.104, -3.869], [1.935, 2.736, -3.869], [0.0, 9.576, -3.869], [1.935, 8.208, -3.869], [0.0, 4.104, -3.869], [-1.935, 2.736, -3.869], [3.869, 4.104, -3.869], [-7.738, 5.472, -1.935], [-1.935, 6.84, -1.935], [3.869, 5.472, -1.935], [1.935, 1.368, -1.935], [-3.869, 5.472, -1.935], [1.935, 6.84, -1.935], [0.0, 5.472, -1.935], [-1.935, 1.368, -1.935], [1.935, 2.736, 0.0], [0.0, 9.576, 0.0], [-1.935, 2.736, 0.0], [3.869, 4.104, 0.0], [-1.935, 8.208, 0.0], [-3.869, 4.104, 0.0], [1.935, 8.208, 0.0], [0.0, 4.104, 0.0], [3.869, 5.472, 1.935], [1.935, 1.368, 1.935], [0.0, 5.472, 1.935], [-1.935, 1.368, 1.935], [-7.738, 5.472, 1.935], [-1.935, 6.84, 1.935], [-3.869, 5.472, 1.935], [1.935, 6.84, 1.935], [-1.935, 2.736, 3.869], [3.869, 4.104, 3.869], [1.935, 8.208, 3.869], [0.0, 4.104, 3.869], [1.935, 2.736, 3.869], [0.0, 9.576, 3.869], [-1.935, 8.208, 3.869], [-3.869, 4.104, 3.869], [-0.001, 5.47, 5.805], [-1.95, 1.371, 5.799], [-3.883, 5.469, 5.828], [1.94, 6.828, 5.785], [3.871, 5.46, 5.804], [-5.81, 6.846, 5.823], [-0.01, 0.005, 5.792], [-1.942, 6.835, 5.817], [-0.013, 9.55, 7.689], [-0.0, 4.058, 7.711], [3.872, 4.113, 7.751], [-3.903, 4.13, 7.799], [-1.975, 2.779, 7.707], [1.92, 8.208, 7.703], [1.971, 2.716, 7.793], [-1.958, 8.174, 7.784], [0.044, 11.03, 9.518], [-0.065, 5.436, 9.61], [3.852, 5.548, 9.642], [1.833, 6.791, 9.593], [5.831, 6.835, 9.574], [-3.889, 5.367, 9.866], [-1.974, 6.806, 9.755], [-5.733, 6.867, 9.777], [1.54, 8.187, 11.451], [-0.106, 9.869, 11.48], [0.077, 3.965, 11.546], [4.004, 4.254, 11.586], [-1.852, 8.264, 11.685], [-3.964, 3.578, 11.571], [-1.898, 2.404, 11.662], [2.256, 2.602, 11.883], [-0.226, 5.848, 12.558], [7.488, 5.597, 13.338], [5.26, 5.126, 13.414], [3.209, 4.684, 13.556], [1.083, 4.238, 13.568], [-0.966, 3.794, 13.547], [0.428, 7.65, 13.593], [2.554, 8.213, 13.61], [-5.843, 6.233, 13.592], [-3.792, 6.716, 13.599], [-3.108, 3.3, 13.555], [-1.652, 7.127, 13.697], [-1.695, 1.688, 14.043], [1.83, 6.192, 14.203], [0.41, 2.183, 14.224], [-4.501, 4.763, 14.238], [3.93, 6.69, 14.261], [-0.991, 9.135, 14.284], [-3.09, 8.644, 14.296], [1.143, 9.657, 14.3], [2.536, 2.71, 14.319], [-2.373, 5.24, 14.302], [-0.247, 5.716, 14.52], [6.419, 5.43, 15.408], [4.291, 4.935, 15.478], [-6.947, 5.93, 15.492], [3.576, 8.452, 15.502], [2.171, 4.458, 15.544], [-2.042, 3.474, 15.507], [0.079, 3.921, 15.556], [1.464, 7.904, 15.576], [-4.846, 6.448, 15.579], [-2.728, 6.941, 15.59], [-0.629, 7.458, 15.631], [4.994, 6.926, 16.179], [-0.636, 1.945, 16.191], [1.467, 2.442, 16.23], [2.909, 6.444, 16.229], [3.587, 2.964, 16.268], [0.076, 9.425, 16.244], [-3.444, 4.953, 16.25], [-5.56, 4.453, 16.247], [-2.036, 8.931, 16.248], [-1.338, 5.444, 16.296], [0.792, 5.944, 16.305], [-3.797, 6.687, 17.552], [-0.978, 3.688, 17.525], [-1.691, 7.186, 17.572], [-5.898, 6.198, 17.536], [1.134, 4.192, 17.554], [0.424, 7.688, 17.56], [3.24, 4.7, 17.538], [2.53, 8.172, 17.528], [5.349, 5.197, 17.497], [-3.098, 3.204, 17.495], [7.462, 5.692, 17.494], [-2.398, 5.184, 18.223], [0.421, 2.202, 18.222], [-0.275, 5.69, 18.237], [-4.499, 4.696, 18.208], [2.541, 2.714, 18.223], [1.839, 6.188, 18.217], [-3.097, 8.68, 18.225], [3.949, 6.688, 18.211], [-0.982, 9.18, 18.223], [-1.688, 1.706, 18.169], [1.13, 9.67, 18.218], [-2.736, 6.937, 19.518], [0.075, 3.948, 19.508], [-0.633, 7.431, 19.521], [-4.854, 6.436, 19.5], [2.181, 4.452, 19.518], [1.479, 7.925, 19.504], [4.294, 4.944, 19.501], [3.588, 8.426, 19.492], [6.406, 5.445, 19.485], [-2.036, 3.442, 19.483], [-6.962, 5.936, 19.503], [-1.335, 5.435, 20.196], [1.475, 2.457, 20.188], [0.778, 5.942, 20.218], [-3.445, 4.941, 20.181], [3.591, 2.956, 20.203], [2.89, 6.44, 20.189], [-2.036, 8.931, 20.198], [4.995, 6.936, 20.184], [0.072, 9.415, 20.204], [-0.628, 1.96, 20.181], [-5.555, 4.438, 20.19], [-1.682, 7.182, 21.48], [1.128, 4.208, 21.487], [0.425, 7.675, 21.519], [-3.791, 6.684, 21.494], [3.236, 4.702, 21.487], [2.531, 8.167, 21.478], [5.346, 5.196, 21.478], [-3.088, 3.206, 21.467], [7.452, 5.682, 21.465], [-0.984, 3.701, 21.472], [-5.902, 6.184, 21.462], [-0.279, 5.693, 22.204], [2.533, 2.715, 22.14], [1.834, 6.19, 22.209], [-2.389, 5.189, 22.161], [-3.1, 8.672, 22.168], [3.95, 6.697, 22.15], [-0.988, 9.172, 22.199], [-1.688, 1.71, 22.143], [1.134, 9.658, 22.169], [0.418, 2.208, 22.131], [-4.496, 4.682, 22.139]]}}], "notes_on_the_results": {"notes": ["the search could add or remove atoms at the chemical potentials given, as if from a reservoir, and the interface energy includes what that gained; had the two crystals been their only source, with pure elements left over, the same cells would give 1.86 J/m², or less if those elements reacted in turn"]}, "run_times": ["structure search with the learned potential PET-MAD, 8 runs (139 to 364 atoms): 745 to 2,033 s each on 16 vCPUs (AMD EPYC, Intel Xeon).", "r²SCAN relaxation in our DFT code, 4 runs (243 to 364 atoms): 224 to 530 s each on 16 vCPUs (AMD EPYC, Intel Xeon).", "r²SCAN single point in our DFT code (364 atoms): 1,744 s on 16 vCPUs (AMD EPYC).", "r²SCAN single point in our DFT code, 3 runs (243 to 280 atoms): 188 to 263 s each on 16 vCPUs (AMD EPYC, Intel Xeon)."]}